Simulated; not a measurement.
{"material": "O in Mo at 900 K", "family": "solutes at the grain boundaries of liners, plugs and other chip metals", "design": {"metal": "Mo", "solute": "O", "kelvin": 900}, "subject": "A solute's segregation to high-angle grain boundaries of a metal", "method": "The DFT code: r²SCAN with PAW at 420 eV and Gaussian smearing of 0.2 eV, extrapolated to none, with spin where the host is Co, and a starting spin on solutes that may keep one. One solute lies in a crystal of 96 to 128 atoms, or at one of three high-angle boundaries in a periodic bicrystal of 80 to 112. The learned potential PET-OMat (or PET-MAD, for Ti, and for O and F in Co, Mo and W) picks up to four sites at each, and DFT relaxes them. The boundaries' widths, the harmonic vibrations and the thermal expansion come from such a potential. White and Coghlan's isotherm combines the sites. Each energy is corrected, from DFT's stress, for the strain that the cell would release if the grain could swell or the boundary widen. The boundary's stiffness is the potential's.", "check_against_measurements": {"summary": "No usable free energy of one solute was found measured in any of these metals, so the checks are on others. On fourteen pairs in Cu, Ni, Al, Pt and Nb, the change between two solutes was 0.28 eV off, against 0.46 for predicting no change, and on ten in Fe it was 0.55 against 0.35, mostly since P and S were 1.1 and 0.7 eV too strong, with nearly every large change in the right direction. The measured values were about 0.6 of ours, so the error grows with the strength. Four pairs in hcp metals were checked, which is too few for a verdict. Ca and Y in Mg (−0.37 and −0.25 eV) were near the −0.32 and −0.27 that we derived from single boundaries' profiles (Mouhib 2024, whose own value from the peak is about −0.16, and Robson 2016). Co and Cr in Zr were too strong by 1.2 and 0.5 eV, against tracer diffusion's −0.07 and 0 (Corvalán Moya 2007), and the cause is unchecked. In an as-grown Ru film, which needn't be at equilibrium, one impurity that segregates in our calculation wasn't enriched at the boundaries (Wang and co-workers). Nothing checks the deepest site or the added volume, and the clean boundaries' energies, which the reports print, failed a check against hot metals, by threefold in W and Mo.", "properties": {"free energy of segregation to the boundaries": {"bar": "unchecked", "least_change_taken_as_resolved": "0.7 eV"}}, "failed": {"a clean boundary's energy": "an error in a change of 0.60 in the logarithm, against a bar of 0.30 and 0.50 for predicting no change"}}, "limits": "Three ordered boundaries stand for a polycrystal's. The sites fill independently, so solutes neither attract nor repel one another, beyond their own images 5 to 10 Å away. Whether the solute would dissolve or precipitate isn't tested. A site is set aside if the boundary rebuilds around it and stays so without the solute. In the small cell one grain can slide about 1 Å towards a solute. Such sites are kept, and their number is rough. A solute with no preference comes out near −0.05 eV, since the sites that are counted can make several monolayers. The boundaries in Ti, hcp Co and Au include twins or other boundaries of low energy, since some that are more general rebuild in the potential. r²SCAN in the DFT code gives hcp Co a fault of −75 mJ/m², against a measured 27 (Korner 1983), and magnetises Pd, which is held nonmagnetic here. The causes are unchecked. A solute with spin starts from one state in each cell, and no lower one is sought. In test cells of non-magnetic metals, of which only Cu's had a grain boundary, other starts lowered none by more than 0.13 eV, except Co in Au (0.7 eV). At the twist boundaries of Ti and hcp Co, the k-mesh lacks some of the cell's symmetry along its long axis, which the DFT code may warn of. The effect wasn't measured.", "values": [{"property": "volume that one dissolved atom adds", "value": 9.731, "unit": "Å³"}, {"property": "free energy of segregation to the boundaries", "value": -2.682, "unit": "eV"}, {"property": "segregation energy at the deepest site that was calculated", "value": -2.83, "unit": "eV"}], "free_energy_of_segregation_eV_by_kelvin": {"400": -2.762, "500": -2.745, "600": -2.729, "700": -2.713, "800": -2.697, "900": -2.682}, "report": "Mo is bcc here, with a = 3.151 Å and a bulk modulus of 271 GPa.\nIn the grain, O (interstitial, 4 neighbours at 1.96 Å and the next at 2.90) changes the volume by +9.73 Å³, or +62% of one Mo atom's. The learned potential PET-MAD relaxed that cell, and r²SCAN relaxed it further.\nAnother site there (interstitial, 6 neighbours at 1.93–2.53 Å and the next at 3.27) is 0.04 eV higher.\nThe energy to move one O from the grain to each site, without vibrations, so that a negative one attracts it. The learned potential PET-MAD picked and first relaxed these sites, and r²SCAN in the DFT code relaxed them further wherever its forces asked for that. A site's number names a place in that clean boundary, and is the same for every solute in this metal. Its count can take in other sites that are nearly alike.\n  Σ3(111) tilt, clean 2.05 J/m² at 0 K:\n    -2.68 eV, counted as 5.8 sites/nm² (interstitial, 6 neighbours at 2.12–2.26 Å and the next at 3.39)\n    -1.98 eV, counted as 11.6 sites/nm² (interstitial, 5 neighbours at 1.99–2.18 Å and the next at 3.26)\n    -1.92 eV, counted as 11.6 sites/nm² (interstitial, 5 neighbours at 1.98–2.20 Å and the next at 3.20)\n  Σ5(310) tilt, clean 1.83 J/m² at 0 K:\n    -2.24 eV, counted as 6.4 sites/nm² (interstitial, 6 neighbours at 2.12–2.34 Å and the next at 2.94)\n    -1.95 eV, counted as 6.4 sites/nm² (interstitial, with like sites only 2.29 Å apart, 5 neighbours at 2.07–2.16 Å and the next at 2.87)\n    -1.87 eV, counted as 6.4 sites/nm² (interstitial, with like sites only 1.94 Å apart, 4 neighbours at 1.95–2.05 Å and the next at 2.82), with an unstable mode in the potential\n  Σ5(210) tilt, clean 2.24 J/m² at 0 K:\n    -2.83 eV, counted as 4.5 sites/nm² (interstitial, 5 neighbours at 2.07–2.20 Å and the next at 3.15)\n    -2.83 eV, counted as 4.5 sites/nm² (interstitial, 5 neighbours at 2.01–2.29 Å and the next at 3.14)\n    -2.83 eV, counted as 4.5 sites/nm² (interstitial, 5 neighbours at 2.13–2.23 Å and the next at 2.68)\nTo the three boundaries together, at 900 K and a quarter of a monolayer, the free energy of segregation is -2.68 eV. It would be -2.51 without the vibrations and thermal expansion, which are the learned potential's, on the structures that it relaxed.", "cells": [{"cell": "clean grain", "k_mesh": [3, 3, 3], "energy_eV": -635852.4318519172, "stress_GPa": [[0.0591, 0.0, -0.0], [0.0, 0.0591, -0.0], [-0.0, -0.0, 0.0591]], "total_site_moment_bohr_magnetons": 0.0, "start_made_by": "the ideal lattice", "start_angstrom": {"symbols": ["Mo", "Mo", "Mo", "Mo", "Mo", "Mo", "Mo", "Mo", "Mo", "Mo", "Mo", "Mo", "Mo", "Mo", "Mo", "Mo", "Mo", "Mo", "Mo", "Mo", "Mo", "Mo", "Mo", "Mo", "Mo", "Mo", "Mo", "Mo", "Mo", "Mo", "Mo", "Mo", "Mo", "Mo", "Mo", "Mo", "Mo", "Mo", "Mo", "Mo", "Mo", "Mo", "Mo", "Mo", "Mo", "Mo", "Mo", "Mo", "Mo", "Mo", "Mo", "Mo", "Mo", "Mo", "Mo", "Mo", "Mo", "Mo", "Mo", "Mo", "Mo", "Mo", "Mo", "Mo", "Mo", "Mo", "Mo", "Mo", "Mo", "Mo", "Mo", "Mo", "Mo", "Mo", "Mo", "Mo", "Mo", "Mo", "Mo", "Mo", "Mo", "Mo", "Mo", "Mo", "Mo", "Mo", "Mo", "Mo", "Mo", "Mo", "Mo", "Mo", "Mo", "Mo", "Mo", "Mo", "Mo", "Mo", "Mo", "Mo", "Mo", "Mo", "Mo", "Mo", "Mo", "Mo", "Mo", "Mo", "Mo", "Mo", "Mo", "Mo", "Mo", "Mo", "Mo", "Mo", "Mo", "Mo", "Mo", "Mo", "Mo", "Mo", "Mo", "Mo", "Mo", "Mo", "Mo", "Mo"], "cell": [[12.6044, 0.0, 0.0], [0.0, 12.6044, 0.0], [0.0, 0.0, 12.6044]], "positions": [[0.0, 0.0, 0.0], [1.57555, 1.57555, 1.57555], [0.0, 0.0, 3.1511], [1.57555, 1.57555, 4.72665], [0.0, 0.0, 6.3022], [1.57555, 1.57555, 7.87775], [0.0, 0.0, 9.4533], [1.57555, 1.57555, 11.02885], [0.0, 3.1511, 0.0], [1.57555, 4.72665, 1.57555], [0.0, 3.1511, 3.1511], [1.57555, 4.72665, 4.72665], [0.0, 3.1511, 6.3022], [1.57555, 4.72665, 7.87775], [0.0, 3.1511, 9.4533], [1.57555, 4.72665, 11.02885], [0.0, 6.3022, 0.0], [1.57555, 7.87775, 1.57555], [0.0, 6.3022, 3.1511], [1.57555, 7.87775, 4.72665], [0.0, 6.3022, 6.3022], [1.57555, 7.87775, 7.87775], [0.0, 6.3022, 9.4533], [1.57555, 7.87775, 11.02885], [0.0, 9.4533, 0.0], [1.57555, 11.02885, 1.57555], [0.0, 9.4533, 3.1511], [1.57555, 11.02885, 4.72665], [0.0, 9.4533, 6.3022], [1.57555, 11.02885, 7.87775], [0.0, 9.4533, 9.4533], [1.57555, 11.02885, 11.02885], [3.1511, 0.0, 0.0], [4.72665, 1.57555, 1.57555], [3.1511, 0.0, 3.1511], [4.72665, 1.57555, 4.72665], [3.1511, 0.0, 6.3022], [4.72665, 1.57555, 7.87775], [3.1511, 0.0, 9.4533], [4.72665, 1.57555, 11.02885], [3.1511, 3.1511, 0.0], [4.72665, 4.72665, 1.57555], [3.1511, 3.1511, 3.1511], [4.72665, 4.72665, 4.72665], [3.1511, 3.1511, 6.3022], [4.72665, 4.72665, 7.87775], [3.1511, 3.1511, 9.4533], [4.72665, 4.72665, 11.02885], [3.1511, 6.3022, 0.0], [4.72665, 7.87775, 1.57555], [3.1511, 6.3022, 3.1511], [4.72665, 7.87775, 4.72665], [3.1511, 6.3022, 6.3022], [4.72665, 7.87775, 7.87775], [3.1511, 6.3022, 9.4533], [4.72665, 7.87775, 11.02885], [3.1511, 9.4533, 0.0], [4.72665, 11.02885, 1.57555], [3.1511, 9.4533, 3.1511], [4.72665, 11.02885, 4.72665], [3.1511, 9.4533, 6.3022], [4.72665, 11.02885, 7.87775], [3.1511, 9.4533, 9.4533], [4.72665, 11.02885, 11.02885], [6.3022, 0.0, 0.0], [7.87775, 1.57555, 1.57555], [6.3022, 0.0, 3.1511], [7.87775, 1.57555, 4.72665], [6.3022, 0.0, 6.3022], [7.87775, 1.57555, 7.87775], [6.3022, 0.0, 9.4533], [7.87775, 1.57555, 11.02885], [6.3022, 3.1511, 0.0], [7.87775, 4.72665, 1.57555], [6.3022, 3.1511, 3.1511], [7.87775, 4.72665, 4.72665], [6.3022, 3.1511, 6.3022], [7.87775, 4.72665, 7.87775], [6.3022, 3.1511, 9.4533], [7.87775, 4.72665, 11.02885], [6.3022, 6.3022, 0.0], [7.87775, 7.87775, 1.57555], [6.3022, 6.3022, 3.1511], [7.87775, 7.87775, 4.72665], [6.3022, 6.3022, 6.3022], [7.87775, 7.87775, 7.87775], [6.3022, 6.3022, 9.4533], [7.87775, 7.87775, 11.02885], [6.3022, 9.4533, 0.0], [7.87775, 11.02885, 1.57555], [6.3022, 9.4533, 3.1511], [7.87775, 11.02885, 4.72665], [6.3022, 9.4533, 6.3022], [7.87775, 11.02885, 7.87775], [6.3022, 9.4533, 9.4533], [7.87775, 11.02885, 11.02885], [9.4533, 0.0, 0.0], [11.02885, 1.57555, 1.57555], [9.4533, 0.0, 3.1511], [11.02885, 1.57555, 4.72665], [9.4533, 0.0, 6.3022], [11.02885, 1.57555, 7.87775], [9.4533, 0.0, 9.4533], [11.02885, 1.57555, 11.02885], [9.4533, 3.1511, 0.0], [11.02885, 4.72665, 1.57555], [9.4533, 3.1511, 3.1511], [11.02885, 4.72665, 4.72665], [9.4533, 3.1511, 6.3022], [11.02885, 4.72665, 7.87775], [9.4533, 3.1511, 9.4533], [11.02885, 4.72665, 11.02885], [9.4533, 6.3022, 0.0], [11.02885, 7.87775, 1.57555], [9.4533, 6.3022, 3.1511], [11.02885, 7.87775, 4.72665], [9.4533, 6.3022, 6.3022], [11.02885, 7.87775, 7.87775], [9.4533, 6.3022, 9.4533], [11.02885, 7.87775, 11.02885], [9.4533, 9.4533, 0.0], [11.02885, 11.02885, 1.57555], [9.4533, 9.4533, 3.1511], [11.02885, 11.02885, 4.72665], [9.4533, 9.4533, 6.3022], [11.02885, 11.02885, 7.87775], [9.4533, 9.4533, 9.4533], [11.02885, 11.02885, 11.02885]]}, "relaxed_by_dft_angstrom": {"symbols": ["Mo", "Mo", "Mo", "Mo", "Mo", "Mo", "Mo", "Mo", "Mo", "Mo", "Mo", "Mo", "Mo", "Mo", "Mo", "Mo", "Mo", "Mo", "Mo", "Mo", "Mo", "Mo", "Mo", "Mo", "Mo", "Mo", "Mo", "Mo", "Mo", "Mo", "Mo", "Mo", "Mo", "Mo", "Mo", "Mo", "Mo", "Mo", "Mo", "Mo", "Mo", "Mo", "Mo", "Mo", "Mo", "Mo", "Mo", "Mo", "Mo", "Mo", "Mo", "Mo", "Mo", "Mo", "Mo", "Mo", "Mo", "Mo", "Mo", "Mo", "Mo", "Mo", "Mo", "Mo", "Mo", "Mo", "Mo", "Mo", "Mo", "Mo", "Mo", "Mo", "Mo", "Mo", "Mo", "Mo", "Mo", "Mo", "Mo", "Mo", "Mo", "Mo", "Mo", "Mo", "Mo", "Mo", "Mo", "Mo", "Mo", "Mo", "Mo", "Mo", "Mo", "Mo", "Mo", "Mo", "Mo", "Mo", "Mo", "Mo", "Mo", "Mo", "Mo", "Mo", "Mo", "Mo", "Mo", "Mo", "Mo", "Mo", "Mo", "Mo", "Mo", "Mo", "Mo", "Mo", "Mo", "Mo", "Mo", "Mo", "Mo", "Mo", "Mo", "Mo", "Mo", "Mo", "Mo", "Mo"], "cell": [[12.6044, 0.0, 0.0], [0.0, 12.6044, 0.0], [0.0, 0.0, 12.6044]], "positions": [[0.0, 0.0, 0.0], [1.57555, 1.57555, 1.57555], [0.0, 0.0, 3.1511], [1.57555, 1.57555, 4.72665], [0.0, 0.0, 6.3022], [1.57555, 1.57555, 7.87775], [0.0, 0.0, 9.4533], [1.57555, 1.57555, 11.02885], [0.0, 3.1511, 0.0], [1.57555, 4.72665, 1.57555], [0.0, 3.1511, 3.1511], [1.57555, 4.72665, 4.72665], [0.0, 3.1511, 6.3022], [1.57555, 4.72665, 7.87775], [0.0, 3.1511, 9.4533], [1.57555, 4.72665, 11.02885], [0.0, 6.3022, 0.0], [1.57555, 7.87775, 1.57555], [0.0, 6.3022, 3.1511], [1.57555, 7.87775, 4.72665], [0.0, 6.3022, 6.3022], [1.57555, 7.87775, 7.87775], [0.0, 6.3022, 9.4533], [1.57555, 7.87775, 11.02885], [0.0, 9.4533, 0.0], [1.57555, 11.02885, 1.57555], [0.0, 9.4533, 3.1511], [1.57555, 11.02885, 4.72665], [0.0, 9.4533, 6.3022], [1.57555, 11.02885, 7.87775], [0.0, 9.4533, 9.4533], [1.57555, 11.02885, 11.02885], [3.1511, 0.0, 0.0], [4.72665, 1.57555, 1.57555], [3.1511, 0.0, 3.1511], [4.72665, 1.57555, 4.72665], [3.1511, 0.0, 6.3022], [4.72665, 1.57555, 7.87775], [3.1511, 0.0, 9.4533], [4.72665, 1.57555, 11.02885], [3.1511, 3.1511, 0.0], [4.72665, 4.72665, 1.57555], [3.1511, 3.1511, 3.1511], [4.72665, 4.72665, 4.72665], [3.1511, 3.1511, 6.3022], [4.72665, 4.72665, 7.87775], [3.1511, 3.1511, 9.4533], [4.72665, 4.72665, 11.02885], [3.1511, 6.3022, 0.0], [4.72665, 7.87775, 1.57555], [3.1511, 6.3022, 3.1511], [4.72665, 7.87775, 4.72665], [3.1511, 6.3022, 6.3022], [4.72665, 7.87775, 7.87775], [3.1511, 6.3022, 9.4533], [4.72665, 7.87775, 11.02885], [3.1511, 9.4533, 0.0], [4.72665, 11.02885, 1.57555], [3.1511, 9.4533, 3.1511], [4.72665, 11.02885, 4.72665], [3.1511, 9.4533, 6.3022], [4.72665, 11.02885, 7.87775], [3.1511, 9.4533, 9.4533], [4.72665, 11.02885, 11.02885], [6.3022, 0.0, 0.0], [7.87775, 1.57555, 1.57555], [6.3022, 0.0, 3.1511], [7.87775, 1.57555, 4.72665], [6.3022, 0.0, 6.3022], [7.87775, 1.57555, 7.87775], [6.3022, 0.0, 9.4533], [7.87775, 1.57555, 11.02885], [6.3022, 3.1511, 0.0], [7.87775, 4.72665, 1.57555], [6.3022, 3.1511, 3.1511], [7.87775, 4.72665, 4.72665], [6.3022, 3.1511, 6.3022], [7.87775, 4.72665, 7.87775], [6.3022, 3.1511, 9.4533], [7.87775, 4.72665, 11.02885], [6.3022, 6.3022, 0.0], [7.87775, 7.87775, 1.57555], [6.3022, 6.3022, 3.1511], [7.87775, 7.87775, 4.72665], [6.3022, 6.3022, 6.3022], [7.87775, 7.87775, 7.87775], [6.3022, 6.3022, 9.4533], [7.87775, 7.87775, 11.02885], [6.3022, 9.4533, 0.0], [7.87775, 11.02885, 1.57555], [6.3022, 9.4533, 3.1511], [7.87775, 11.02885, 4.72665], [6.3022, 9.4533, 6.3022], [7.87775, 11.02885, 7.87775], [6.3022, 9.4533, 9.4533], [7.87775, 11.02885, 11.02885], [9.4533, 0.0, 0.0], [11.02885, 1.57555, 1.57555], [9.4533, 0.0, 3.1511], [11.02885, 1.57555, 4.72665], [9.4533, 0.0, 6.3022], [11.02885, 1.57555, 7.87775], [9.4533, 0.0, 9.4533], [11.02885, 1.57555, 11.02885], [9.4533, 3.1511, 0.0], [11.02885, 4.72665, 1.57555], [9.4533, 3.1511, 3.1511], [11.02885, 4.72665, 4.72665], [9.4533, 3.1511, 6.3022], [11.02885, 4.72665, 7.87775], [9.4533, 3.1511, 9.4533], [11.02885, 4.72665, 11.02885], [9.4533, 6.3022, 0.0], [11.02885, 7.87775, 1.57555], [9.4533, 6.3022, 3.1511], [11.02885, 7.87775, 4.72665], [9.4533, 6.3022, 6.3022], [11.02885, 7.87775, 7.87775], [9.4533, 6.3022, 9.4533], [11.02885, 7.87775, 11.02885], [9.4533, 9.4533, 0.0], [11.02885, 11.02885, 1.57555], [9.4533, 9.4533, 3.1511], [11.02885, 11.02885, 4.72665], [9.4533, 9.4533, 6.3022], [11.02885, 11.02885, 7.87775], [9.4533, 9.4533, 9.4533], [11.02885, 11.02885, 11.02885]]}}, {"cell": "grain with one O", "site": "interstitial, 4 neighbours at 1.96 Å and the next at 2.90", "energy_from_the_grain_eV": 0.0, "k_mesh": [3, 3, 3], "energy_eV": -636418.5660822098, "stress_GPa": [[-1.3204, -0.0, -0.0], [-0.0, -1.1298, -0.0], [-0.0, -0.0, -1.3204]], "total_site_moment_bohr_magnetons": 0.0, "start_made_by": "relaxation in the learned potential PET-MAD", "start_angstrom": {"symbols": ["Mo", "Mo", "Mo", "Mo", "Mo", "Mo", "Mo", "Mo", "Mo", "Mo", "Mo", "Mo", "Mo", "Mo", "Mo", "Mo", "Mo", "Mo", "Mo", "Mo", "Mo", "Mo", "Mo", "Mo", "Mo", "Mo", "Mo", "Mo", "Mo", "Mo", "Mo", "Mo", "Mo", "Mo", "Mo", "Mo", "Mo", "Mo", "Mo", "Mo", "Mo", "Mo", "Mo", "Mo", "Mo", "Mo", "Mo", "Mo", "Mo", "Mo", "Mo", "Mo", "Mo", "Mo", "Mo", "Mo", "Mo", "Mo", "Mo", "Mo", "Mo", "Mo", "Mo", "Mo", "Mo", "Mo", "Mo", "Mo", "Mo", "Mo", "Mo", "Mo", "Mo", "Mo", "Mo", "Mo", "Mo", "Mo", "Mo", "Mo", "Mo", "Mo", "Mo", "Mo", "Mo", "Mo", "Mo", "Mo", "Mo", "Mo", "Mo", "Mo", "Mo", "Mo", "Mo", "Mo", "Mo", "Mo", "Mo", "Mo", "Mo", "Mo", "Mo", "Mo", "Mo", "Mo", "Mo", "Mo", "Mo", "Mo", "Mo", "Mo", "Mo", "Mo", "Mo", "Mo", "Mo", "Mo", "Mo", "Mo", "Mo", "Mo", "Mo", "Mo", "Mo", "Mo", "Mo", "Mo", "O"], "cell": [[12.6044, 0.0, 0.0], [0.0, 12.6044, 0.0], [0.0, 0.0, 12.6044]], "positions": [[-0.189933, -0.052516, 0.004482], [1.576195, 1.63064, 1.770609], [-0.002424, 0.004475, 3.172046], [1.576195, 1.584083, 4.779863], [-0.004491, -0.001491, 6.306682], [1.576195, 1.584083, 7.833501], [-0.002424, 0.004475, 9.441317], [1.576195, 1.63064, 10.842754], [-0.021669, 3.189175, 0.004482], [1.576195, 4.730636, 1.577122], [-0.008152, 3.169422, 3.180292], [1.576195, 4.740633, 4.734611], [-0.00657, 3.162973, 6.306682], [1.576195, 4.740633, 7.878753], [-0.008152, 3.169422, 9.433072], [1.576195, 4.730636, 11.036242], [0.003487, 6.314321, 0.004482], [1.576195, 7.868203, 1.57719], [-0.000149, 6.302981, 3.155999], [1.576195, 7.882208, 4.732212], [-0.002536, 6.310671, 6.306682], [1.576195, 7.882208, 7.881151], [-0.000149, 6.302981, 9.457364], [1.576195, 7.868203, 11.036174], [0.003555, 9.451888, 0.004482], [1.576195, 10.993349, 1.602346], [0.00286, 9.457353, 3.152864], [1.576195, 11.033162, 4.736814], [-0.00148, 9.453173, 6.306682], [1.576195, 11.033162, 7.87655], [0.00286, 9.457353, 9.460499], [1.576195, 10.993349, 11.011017], [3.342323, -0.052516, 0.004482], [4.743759, 1.573649, 1.5831], [3.154814, 0.004475, 3.172046], [4.732859, 1.578601, 4.732862], [3.15688, -0.001491, 6.306682], [4.732859, 1.578601, 7.880501], [3.154814, 0.004475, 9.441317], [4.743759, 1.573649, 11.030263], [3.174059, 3.189175, 0.004482], [4.724577, 4.725171, 1.577817], [3.160541, 3.169422, 3.180292], [4.734481, 4.736726, 4.734292], [3.158959, 3.162973, 6.306682], [4.734481, 4.736726, 7.879072], [3.160541, 3.169422, 9.433072], [4.724577, 4.725171, 11.035546], [3.148903, 6.314321, 0.004482], [4.727713, 7.879543, 1.580825], [3.152538, 6.302981, 3.155999], [4.727641, 7.880649, 4.731548], [3.154926, 6.310671, 6.306682], [4.727641, 7.880649, 7.881815], [3.152538, 6.302981, 9.457364], [4.727713, 7.879543, 11.032538], [3.148835, 9.451888, 0.004482], [4.752005, 11.013103, 1.588828], [3.14953, 9.457353, 3.152864], [4.730325, 11.027158, 4.729524], [3.15387, 9.453173, 6.306682], [4.730325, 11.027158, 7.883839], [3.14953, 9.457353, 9.460499], [4.752005, 11.013103, 11.024535], [6.351576, -0.005959, 0.004482], [7.878395, 1.579615, 1.585167], [6.304575, -0.000476, 3.161146], [7.878395, 1.578792, 4.735259], [6.306972, -0.000668, 6.306682], [7.878395, 1.578792, 7.878104], [6.304575, -0.000476, 9.452217], [7.878395, 1.579615, 11.028196], [6.308527, 3.149362, 0.004482], [7.878395, 4.729351, 1.582157], [6.301238, 3.155366, 3.158612], [7.878395, 4.730512, 4.732621], [6.30752, 3.156241, 6.306682], [7.878395, 4.730512, 7.880742], [6.301238, 3.155366, 9.454751], [7.878395, 4.729351, 11.031206], [6.303926, 6.300317, 0.004482], [7.878395, 7.871853, 1.583213], [6.303262, 6.301875, 3.155927], [7.878395, 7.876489, 4.731944], [6.303657, 6.306035, 6.306682], [7.878395, 7.876489, 7.881419], [6.303262, 6.301875, 9.457436], [7.878395, 7.871853, 11.030151], [6.306324, 9.441891, 0.004482], [7.878395, 11.019551, 1.587246], [6.306005, 9.445798, 3.162767], [7.878395, 11.026283, 4.735807], [6.304334, 9.452012, 6.306682], [7.878395, 11.026283, 7.877556], [6.306005, 9.445798, 9.450596], [7.878395, 11.019551, 11.026117], [9.405214, -0.005959, 0.004482], [11.013031, 1.573649, 1.5831], [9.452215, -0.000476, 3.161146], [11.023931, 1.578601, 4.732862], [9.449817, -0.000668, 6.306682], [11.023931, 1.578601, 7.880501], [9.452215, -0.000476, 9.452217], [11.013031, 1.573649, 11.030263], [9.448263, 3.149362, 0.004482], [11.032212, 4.725171, 1.577817], [9.455552, 3.155366, 3.158612], [11.022309, 4.736726, 4.734292], [9.44927, 3.156241, 6.306682], [11.022309, 4.736726, 7.879072], [9.455552, 3.155366, 9.454751], [11.032212, 4.725171, 11.035546], [9.452864, 6.300317, 0.004482], [11.029077, 7.879543, 1.580825], [9.453528, 6.301875, 3.155927], [11.029149, 7.880649, 4.731548], [9.453133, 6.306035, 6.306682], [11.029149, 7.880649, 7.881815], [9.453528, 6.301875, 9.457436], [11.029077, 7.879543, 11.032538], [9.450466, 9.441891, 0.004482], [11.004785, 11.013103, 1.588828], [9.450785, 9.445798, 3.162767], [11.026464, 11.027158, 4.729524], [9.452455, 9.452012, 6.306682], [11.026464, 11.027158, 7.883839], [9.450785, 9.445798, 9.450596], [11.004785, 11.013103, 11.024535], [1.576195, 0.789062, 0.004482]]}, "relaxed_by_dft_angstrom": {"symbols": ["Mo", "Mo", "Mo", "Mo", "Mo", "Mo", "Mo", "Mo", "Mo", "Mo", "Mo", "Mo", "Mo", "Mo", "Mo", "Mo", "Mo", "Mo", "Mo", "Mo", "Mo", "Mo", "Mo", "Mo", "Mo", "Mo", "Mo", "Mo", "Mo", "Mo", "Mo", "Mo", "Mo", "Mo", "Mo", "Mo", "Mo", "Mo", "Mo", "Mo", "Mo", "Mo", "Mo", "Mo", "Mo", "Mo", "Mo", "Mo", "Mo", "Mo", "Mo", "Mo", "Mo", "Mo", "Mo", "Mo", "Mo", "Mo", "Mo", "Mo", "Mo", "Mo", "Mo", "Mo", "Mo", "Mo", "Mo", "Mo", "Mo", "Mo", "Mo", "Mo", "Mo", "Mo", "Mo", "Mo", "Mo", "Mo", "Mo", "Mo", "Mo", "Mo", "Mo", "Mo", "Mo", "Mo", "Mo", "Mo", "Mo", "Mo", "Mo", "Mo", "Mo", "Mo", "Mo", "Mo", "Mo", "Mo", "Mo", "Mo", "Mo", "Mo", "Mo", "Mo", "Mo", "Mo", "Mo", "Mo", "Mo", "Mo", "Mo", "Mo", "Mo", "Mo", "Mo", "Mo", "Mo", "Mo", "Mo", "Mo", "Mo", "Mo", "Mo", "Mo", "Mo", "Mo", "Mo", "Mo", "O"], "cell": [[12.6044, 0.0, 0.0], [0.0, 12.6044, 0.0], [0.0, 0.0, 12.6044]], "positions": [[-0.18782, -0.062017, 0.004482], [1.576195, 1.640141, 1.768497], [-0.01129, -0.005039, 3.166946], [1.576195, 1.579102, 4.765949], [-0.002334, 0.00038, 6.306682], [1.576195, 1.579102, 7.847414], [-0.01129, -0.005039, 9.446418], [1.576195, 1.640141, 10.844867], [-0.028845, 3.204465, 0.004482], [1.576195, 4.736474, 1.583046], [-0.010564, 3.172577, 3.1829], [1.576195, 4.73746, 4.738952], [-0.003944, 3.160085, 6.306682], [1.576195, 4.73746, 7.874412], [-0.010564, 3.172577, 9.430463], [1.576195, 4.736474, 11.030318], [0.000929, 6.308235, 0.004482], [1.576195, 7.874289, 1.579748], [-0.001159, 6.307067, 3.158394], [1.576195, 7.880742, 4.731962], [0.000468, 6.308639, 6.306682], [1.576195, 7.880742, 7.881402], [-0.001159, 6.307067, 9.454969], [1.576195, 7.874289, 11.033616], [-0.002369, 9.44605, 0.004482], [1.576195, 10.978059, 1.609521], [0.002169, 9.451405, 3.159618], [1.576195, 11.032006, 4.740421], [8e-05, 9.454846, 6.306682], [1.576195, 11.032006, 7.872942], [0.002169, 9.451405, 9.453746], [1.576195, 10.978059, 11.003842], [3.34021, -0.062017, 0.004482], [4.738659, 1.583163, 1.591967], [3.16368, -0.005039, 3.166946], [4.730373, 1.579045, 4.736872], [3.154724, 0.00038, 6.306682], [4.730373, 1.579045, 7.876492], [3.16368, -0.005039, 9.446418], [4.738659, 1.583163, 11.021397], [3.181234, 3.204465, 0.004482], [4.731331, 4.731119, 1.578508], [3.162953, 3.172577, 3.1829], [4.736185, 4.736744, 4.732073], [3.156333, 3.160085, 6.306682], [4.736185, 4.736744, 7.88129], [3.162953, 3.172577, 9.430463], [4.731331, 4.731119, 11.034856], [3.151461, 6.308235, 0.004482], [4.730108, 7.875457, 1.581836], [3.153549, 6.307067, 3.158394], [4.728279, 7.882032, 4.732193], [3.151922, 6.308639, 6.306682], [4.728279, 7.882032, 7.881171], [3.153549, 6.307067, 9.454969], [4.730108, 7.875457, 11.031527], [3.154759, 9.44605, 0.004482], [4.754613, 11.009947, 1.59124], [3.150221, 9.451405, 3.159618], [4.729977, 11.028352, 4.73319], [3.15231, 9.454846, 6.306682], [4.729977, 11.028352, 7.880173], [3.150221, 9.451405, 9.453746], [4.754613, 11.009947, 11.022123], [6.337663, -0.000978, 0.004482], [7.878395, 1.577744, 1.58301], [6.308585, -0.000921, 3.15866], [7.878395, 1.577389, 4.735096], [6.306809, 0.000735, 6.306682], [7.878395, 1.577389, 7.878267], [6.308585, -0.000921, 9.454704], [7.878395, 1.577744, 11.030353], [6.312135, 3.150518, 0.004482], [7.878395, 4.727679, 1.580597], [6.304903, 3.154172, 3.158264], [7.878395, 4.729686, 4.730815], [6.305537, 3.15422, 6.306682], [7.878395, 4.729686, 7.882548], [6.304903, 3.154172, 9.455099], [7.878395, 4.727679, 11.032767], [6.303675, 6.301782, 0.004482], [7.878395, 7.873885, 1.580209], [6.303906, 6.300492, 3.156566], [7.878395, 7.879475, 4.73072], [6.302433, 6.303049, 6.306682], [7.878395, 7.879475, 7.882644], [6.303906, 6.300492, 9.456797], [7.878395, 7.873885, 11.033155], [6.310665, 9.445065, 0.004482], [7.878395, 11.022439, 1.58462], [6.303786, 9.44578, 3.164471], [7.878395, 11.028304, 4.733823], [6.302529, 9.452838, 6.306682], [7.878395, 11.028304, 7.87954], [6.303786, 9.44578, 9.448892], [7.878395, 11.022439, 11.028743], [9.419127, -0.000978, 0.004482], [11.018131, 1.583163, 1.591967], [9.448205, -0.000921, 3.15866], [11.026417, 1.579045, 4.736872], [9.449981, 0.000735, 6.306682], [11.026417, 1.579045, 7.876492], [9.448205, -0.000921, 9.454704], [11.018131, 1.583163, 11.021397], [9.444655, 3.150518, 0.004482], [11.025459, 4.731119, 1.578508], [9.451886, 3.154172, 3.158264], [11.020605, 4.736744, 4.732073], [9.451253, 3.15422, 6.306682], [11.020605, 4.736744, 7.88129], [9.451886, 3.154172, 9.455099], [11.025459, 4.731119, 11.034856], [9.453115, 6.301782, 0.004482], [11.026682, 7.875457, 1.581836], [9.452884, 6.300492, 3.156566], [11.02851, 7.882032, 4.732193], [9.454357, 6.303049, 6.306682], [11.02851, 7.882032, 7.881171], [9.452884, 6.300492, 9.456797], [11.026682, 7.875457, 11.031527], [9.446125, 9.445065, 0.004482], [11.002176, 11.009947, 1.59124], [9.453004, 9.44578, 3.164471], [11.026813, 11.028352, 4.73319], [9.454261, 9.452838, 6.306682], [11.026813, 11.028352, 7.880173], [9.453004, 9.44578, 9.448892], [11.002176, 11.009947, 11.022123], [1.576195, 0.789062, 0.004482]]}}, {"cell": "grain with one O", "site": "interstitial, 6 neighbours at 1.93–2.53 Å and the next at 3.27", "energy_from_the_grain_eV": 0.036, "k_mesh": [3, 3, 3], "energy_eV": -636418.5343519753, "stress_GPa": [[-1.956, -0.0, -0.0], [-0.0, -0.7482, -0.0], [-0.0, -0.0, -0.8345]], "total_site_moment_bohr_magnetons": 0.0, "start_made_by": "relaxation in the learned potential PET-MAD", "start_angstrom": {"symbols": ["Mo", "Mo", "Mo", "Mo", "Mo", "Mo", "Mo", "Mo", "Mo", "Mo", "Mo", "Mo", "Mo", "Mo", "Mo", "Mo", "Mo", "Mo", "Mo", "Mo", "Mo", "Mo", "Mo", "Mo", "Mo", "Mo", "Mo", "Mo", "Mo", "Mo", "Mo", "Mo", "Mo", "Mo", "Mo", "Mo", "Mo", "Mo", "Mo", "Mo", "Mo", "Mo", "Mo", "Mo", "Mo", "Mo", "Mo", "Mo", "Mo", "Mo", "Mo", "Mo", "Mo", "Mo", "Mo", "Mo", "Mo", "Mo", "Mo", "Mo", "Mo", "Mo", "Mo", "Mo", "Mo", "Mo", "Mo", "Mo", "Mo", "Mo", "Mo", "Mo", "Mo", "Mo", "Mo", "Mo", "Mo", "Mo", "Mo", "Mo", "Mo", "Mo", "Mo", "Mo", "Mo", "Mo", "Mo", "Mo", "Mo", "Mo", "Mo", "Mo", "Mo", "Mo", "Mo", "Mo", "Mo", "Mo", "Mo", "Mo", "Mo", "Mo", "Mo", "Mo", "Mo", "Mo", "Mo", "Mo", "Mo", "Mo", "Mo", "Mo", "Mo", "Mo", "Mo", "Mo", "Mo", "Mo", "Mo", "Mo", "Mo", "Mo", "Mo", "Mo", "Mo", "Mo", "Mo", "Mo", "O"], "cell": [[12.6044, 0.0, 0.0], [0.0, 12.6044, 0.0], [0.0, 0.0, 12.6044]], "positions": [[-0.352708, 0.001288, 0.012257], [1.576196, 1.58642, 1.589355], [-0.011282, 0.001288, 3.156779], [1.576196, 1.572756, 4.72876], [0.002401, 0.001288, 6.306549], [1.576196, 1.57434, 7.886285], [-0.015229, 0.001288, 9.452951], [1.576196, 1.586435, 11.023395], [-0.013035, 3.154723, 0.004708], [1.576196, 4.724983, 1.575774], [0.005787, 3.146403, 3.149909], [1.576196, 4.726029, 4.729305], [0.001961, 3.152909, 6.306621], [1.576196, 4.726386, 7.883922], [0.00265, 3.148091, 9.462111], [1.576196, 4.724255, 11.03574], [0.002432, 6.303488, 0.004353], [1.576196, 7.881994, 1.575774], [0.001982, 6.303488, 3.156197], [1.576196, 7.880948, 4.729305], [0.002506, 6.303488, 6.306854], [1.576196, 7.88059, 7.883922], [0.001864, 6.303488, 9.457296], [1.576196, 7.882722, 11.03574], [-0.013035, 9.452253, 0.004708], [1.576196, 11.020556, 1.589355], [0.005787, 9.460574, 3.149909], [1.576196, 11.03422, 4.72876], [0.001961, 9.454067, 6.306621], [1.576196, 11.032636, 7.886285], [0.00265, 9.458885, 9.462111], [1.576196, 11.020542, 11.023395], [3.5051, 0.001288, 0.012257], [4.778226, 1.589349, 1.594071], [3.163674, 0.001288, 3.156779], [4.725741, 1.578303, 4.730048], [3.14999, 0.001288, 6.306549], [4.726843, 1.578767, 7.883914], [3.16762, 0.001288, 9.452951], [4.776985, 1.588456, 11.023239], [3.165426, 3.154723, 0.004708], [4.726139, 4.726632, 1.582069], [3.146604, 3.146403, 3.149909], [4.724637, 4.729144, 4.732593], [3.150431, 3.152909, 6.306621], [4.725039, 4.729287, 7.881192], [3.149741, 3.148091, 9.462111], [4.726267, 4.726255, 11.032094], [3.149959, 6.303488, 0.004353], [4.726139, 7.880344, 1.582069], [3.150409, 6.303488, 3.156197], [4.724637, 7.877832, 4.732593], [3.149885, 6.303488, 6.306854], [4.725039, 7.87769, 7.881192], [3.150527, 6.303488, 9.457296], [4.726267, 7.880721, 11.032094], [3.165426, 9.452253, 0.004708], [4.778226, 11.017627, 1.594071], [3.146604, 9.460574, 3.149909], [4.725741, 11.028674, 4.730048], [3.150431, 9.454067, 6.306621], [4.726843, 11.028209, 7.883914], [3.149741, 9.458885, 9.462111], [4.776985, 11.018521, 11.023239], [6.400431, 0.001288, 0.005379], [7.878396, 1.591488, 1.595173], [6.313045, 0.001288, 3.170529], [7.878396, 1.582413, 4.740994], [6.303111, 0.001288, 6.307629], [7.878396, 1.582582, 7.873708], [6.313058, 0.001288, 9.445801], [7.878396, 1.591434, 11.019523], [6.312994, 3.166051, 0.005044], [7.878396, 4.737189, 1.58625], [6.305257, 3.163058, 3.166824], [7.878396, 4.732756, 4.736337], [6.301224, 3.155331, 6.307217], [7.878396, 4.73296, 7.877751], [6.305492, 3.162635, 9.448257], [7.878396, 4.737034, 11.028507], [6.302965, 6.303488, 0.004971], [7.878396, 7.869787, 1.58625], [6.301132, 6.303488, 3.158735], [7.878396, 7.87422, 4.736337], [6.297584, 6.303488, 6.306832], [7.878396, 7.874017, 7.877751], [6.301274, 6.303488, 9.455282], [7.878396, 7.869942, 11.028507], [6.312994, 9.440925, 0.005044], [7.878396, 11.015488, 1.595173], [6.305257, 9.443918, 3.166824], [7.878396, 11.024564, 4.740994], [6.301224, 9.451646, 6.307217], [7.878396, 11.024394, 7.873708], [6.305492, 9.444342, 9.448257], [7.878396, 11.015542, 11.019523], [9.35636, 0.001288, 0.005379], [10.978566, 1.589349, 1.594071], [9.443746, 0.001288, 3.170529], [11.031051, 1.578303, 4.730048], [9.453681, 0.001288, 6.307629], [11.029948, 1.578767, 7.883914], [9.443734, 0.001288, 9.445801], [10.979806, 1.588456, 11.023239], [9.443798, 3.166051, 0.005044], [11.030653, 4.726632, 1.582069], [9.451535, 3.163058, 3.166824], [11.032154, 4.729144, 4.732593], [9.455567, 3.155331, 6.307217], [11.031753, 4.729287, 7.881192], [9.4513, 3.162635, 9.448257], [11.030524, 4.726255, 11.032094], [9.453827, 6.303488, 0.004971], [11.030653, 7.880344, 1.582069], [9.455659, 6.303488, 3.158735], [11.032154, 7.877832, 4.732593], [9.459208, 6.303488, 6.306832], [11.031753, 7.87769, 7.881192], [9.455518, 6.303488, 9.455282], [11.030524, 7.880721, 11.032094], [9.443798, 9.440925, 0.005044], [10.978566, 11.017627, 1.594071], [9.451535, 9.443918, 3.166824], [11.031051, 11.028674, 4.730048], [9.455567, 9.451646, 6.307217], [11.029948, 11.028209, 7.883914], [9.4513, 9.444342, 9.448257], [10.979806, 11.018521, 11.023239], [1.576196, 0.001288, -0.053435]]}, "relaxed_by_dft_angstrom": {"symbols": ["Mo", "Mo", "Mo", "Mo", "Mo", "Mo", "Mo", "Mo", "Mo", "Mo", "Mo", "Mo", "Mo", "Mo", "Mo", "Mo", "Mo", "Mo", "Mo", "Mo", "Mo", "Mo", "Mo", "Mo", "Mo", "Mo", "Mo", "Mo", "Mo", "Mo", "Mo", "Mo", "Mo", "Mo", "Mo", "Mo", "Mo", "Mo", "Mo", "Mo", "Mo", "Mo", "Mo", "Mo", "Mo", "Mo", "Mo", "Mo", "Mo", "Mo", "Mo", "Mo", "Mo", "Mo", "Mo", "Mo", "Mo", "Mo", "Mo", "Mo", "Mo", "Mo", "Mo", "Mo", "Mo", "Mo", "Mo", "Mo", "Mo", "Mo", "Mo", "Mo", "Mo", "Mo", "Mo", "Mo", "Mo", "Mo", "Mo", "Mo", "Mo", "Mo", "Mo", "Mo", "Mo", "Mo", "Mo", "Mo", "Mo", "Mo", "Mo", "Mo", "Mo", "Mo", "Mo", "Mo", "Mo", "Mo", "Mo", "Mo", "Mo", "Mo", "Mo", "Mo", "Mo", "Mo", "Mo", "Mo", "Mo", "Mo", "Mo", "Mo", "Mo", "Mo", "Mo", "Mo", "Mo", "Mo", "Mo", "Mo", "Mo", "Mo", "Mo", "Mo", "Mo", "Mo", "Mo", "Mo", "O"], "cell": [[12.6044, 0.0, 0.0], [0.0, 12.6044, 0.0], [0.0, 0.0, 12.6044]], "positions": [[-0.315904, 0.001288, 0.058459], [1.576196, 1.611121, 1.617484], [-0.004611, 0.001288, 3.159801], [1.576196, 1.572689, 4.73734], [0.000758, 0.001288, 6.306678], [1.576196, 1.577089, 7.878694], [-0.028305, 0.001288, 9.428705], [1.576196, 1.612474, 10.990852], [-0.011574, 3.160079, 0.008857], [1.576196, 4.734344, 1.575475], [0.009978, 3.150119, 3.153024], [1.576196, 4.728746, 4.732409], [0.001232, 3.155002, 6.306121], [1.576196, 4.730231, 7.880389], [0.001441, 3.15894, 9.451479], [1.576196, 4.729898, 11.033507], [0.002642, 6.303488, 0.003213], [1.576196, 7.872632, 1.575475], [0.001845, 6.303488, 3.157506], [1.576196, 7.87823, 4.732409], [0.002274, 6.303488, 6.309036], [1.576196, 7.876745, 7.880389], [0.001152, 6.303488, 9.455932], [1.576196, 7.877079, 11.033507], [-0.011574, 9.446897, 0.008857], [1.576196, 10.995855, 1.617484], [0.009978, 9.456857, 3.153024], [1.576196, 11.034287, 4.73734], [0.001232, 9.451974, 6.306121], [1.576196, 11.029888, 7.878694], [0.001441, 9.448037, 9.451479], [1.576196, 10.994503, 10.990852], [3.468296, 0.001288, 0.058459], [4.771034, 1.593767, 1.605048], [3.157003, 0.001288, 3.159801], [4.728192, 1.579242, 4.737194], [3.151634, 0.001288, 6.306678], [4.731707, 1.579276, 7.879008], [3.180697, 0.001288, 9.428705], [4.752228, 1.591145, 11.026761], [3.163965, 3.160079, 0.008857], [4.728138, 4.732348, 1.58367], [3.142413, 3.150119, 3.153024], [4.728076, 4.729816, 4.733757], [3.151159, 3.155002, 6.306121], [4.730416, 4.729093, 7.882027], [3.150951, 3.15894, 9.451479], [4.728554, 4.73127, 11.033526], [3.14975, 6.303488, 0.003213], [4.728138, 7.874628, 1.58367], [3.150547, 6.303488, 3.157506], [4.728076, 7.877161, 4.733757], [3.150117, 6.303488, 6.309036], [4.730416, 7.877883, 7.882027], [3.15124, 6.303488, 9.455932], [4.728554, 7.875707, 11.033526], [3.163965, 9.446897, 0.008857], [4.771034, 11.013209, 1.605048], [3.142413, 9.456857, 3.153024], [4.728192, 11.027734, 4.737194], [3.151159, 9.451974, 6.306121], [4.731707, 11.027701, 7.879008], [3.150951, 9.448037, 9.451479], [4.752228, 11.015831, 11.026761], [6.378113, 0.001288, 0.008611], [7.878396, 1.587713, 1.594364], [6.314133, 0.001288, 3.170168], [7.878396, 1.579545, 4.742804], [6.30463, 0.001288, 6.310575], [7.878396, 1.578797, 7.881382], [6.314759, 0.001288, 9.454955], [7.878396, 1.587394, 11.027626], [6.312603, 3.160616, 0.007263], [7.878396, 4.734678, 1.586222], [6.303084, 3.164585, 3.169483], [7.878396, 4.729261, 4.734892], [6.301992, 3.154534, 6.311026], [7.878396, 4.728651, 7.884484], [6.303803, 3.159872, 9.452754], [7.878396, 4.73501, 11.035432], [6.304282, 6.303488, 0.00784], [7.878396, 7.872298, 1.586222], [6.301398, 6.303488, 3.160802], [7.878396, 7.877716, 4.734892], [6.29878, 6.303488, 6.309643], [7.878396, 7.878325, 7.884484], [6.302001, 6.303488, 9.45932], [7.878396, 7.871966, 11.035432], [6.312603, 9.44636, 0.007263], [7.878396, 11.019264, 1.594364], [6.303084, 9.442391, 3.169483], [7.878396, 11.027431, 4.742804], [6.301992, 9.452443, 6.311026], [7.878396, 11.028179, 7.881382], [6.303803, 9.447104, 9.452754], [7.878396, 11.019582, 11.027626], [9.378679, 0.001288, 0.008611], [10.985757, 1.593767, 1.605048], [9.442659, 0.001288, 3.170168], [11.0286, 1.579242, 4.737194], [9.452162, 0.001288, 6.310575], [11.025085, 1.579276, 7.879008], [9.442032, 0.001288, 9.454955], [11.004564, 1.591145, 11.026761], [9.444189, 3.160616, 0.007263], [11.028653, 4.732348, 1.58367], [9.453708, 3.164585, 3.169483], [11.028715, 4.729816, 4.733757], [9.4548, 3.154534, 6.311026], [11.026375, 4.729093, 7.882027], [9.452988, 3.159872, 9.452754], [11.028238, 4.73127, 11.033526], [9.452509, 6.303488, 0.00784], [11.028653, 7.874628, 1.58367], [9.455394, 6.303488, 3.160802], [11.028715, 7.877161, 4.733757], [9.458011, 6.303488, 6.309643], [11.026375, 7.877883, 7.882027], [9.454791, 6.303488, 9.45932], [11.028238, 7.875707, 11.033526], [9.444189, 9.44636, 0.007263], [10.985757, 11.013209, 1.605048], [9.453708, 9.442391, 3.169483], [11.0286, 11.027734, 4.737194], [9.4548, 9.452443, 6.311026], [11.025085, 11.027701, 7.879008], [9.452988, 9.447104, 9.452754], [11.004564, 11.015831, 11.026761], [1.576196, 0.001288, -0.328638]]}}, {"cell": "clean Σ3(111) tilt boundary", "k_mesh": [5, 5, 2], "energy_eV": -476871.49597638065, "stress_GPa": [[2.1327, -0.0106, -0.0031], [-0.0106, 2.119, -0.0477], [-0.0031, -0.0477, 0.9486]], "total_site_moment_bohr_magnetons": 0.0, "start_made_by": "relaxation in the learned potential PET-OMat", "start_angstrom": {"symbols": ["Mo", "Mo", "Mo", "Mo", "Mo", "Mo", "Mo", "Mo", "Mo", "Mo", "Mo", "Mo", "Mo", "Mo", "Mo", "Mo", "Mo", "Mo", "Mo", "Mo", "Mo", "Mo", "Mo", "Mo", "Mo", "Mo", "Mo", "Mo", "Mo", "Mo", "Mo", "Mo", "Mo", "Mo", "Mo", "Mo", "Mo", "Mo", "Mo", "Mo", "Mo", "Mo", "Mo", "Mo", "Mo", "Mo", "Mo", "Mo", "Mo", "Mo", "Mo", "Mo", "Mo", "Mo", "Mo", "Mo", "Mo", "Mo", "Mo", "Mo", "Mo", "Mo", "Mo", "Mo", "Mo", "Mo", "Mo", "Mo", "Mo", "Mo", "Mo", "Mo", "Mo", "Mo", "Mo", "Mo", "Mo", "Mo", "Mo", "Mo", "Mo", "Mo", "Mo", "Mo", "Mo", "Mo", "Mo", "Mo", "Mo", "Mo", "Mo", "Mo", "Mo", "Mo", "Mo", "Mo"], "cell": [[8.912657, 0.0, 0.0], [4.456328, 7.718587, 0.0], [-1.931076, 0.771859, 22.430559]], "positions": [[-0.902626, 1.562331, 17.290466], [1.399694, 2.72393, 18.512611], [3.628939, 4.012371, 19.229863], [-0.82497, 1.433999, 20.139424], [1.400977, 2.724007, 21.103054], [3.631038, 4.007791, 21.969558], [1.105023, 0.664023, 0.485486], [3.335085, 1.947806, 1.35199], [5.561031, 3.237814, 2.315621], [1.107122, 0.659443, 3.225182], [3.336367, 1.947883, 3.942433], [5.638687, 3.109482, 5.164578], [1.254547, 2.976905, 16.066221], [5.712955, 8.122096, 15.34456], [3.481143, 1.694458, 14.435229], [1.254851, 2.977047, 13.47698], [5.709964, 8.125701, 12.613772], [3.482292, 1.692371, 11.679407], [1.25377, 2.979443, 10.775637], [1.254262, 0.405406, 9.841272], [3.48121, 1.694767, 8.978065], [1.254918, 2.977355, 8.019815], [1.25127, 0.409011, 7.110484], [3.481514, 1.694908, 6.388823], [1.325538, 5.421625, 17.290466], [3.627858, 6.583223, 18.512611], [5.857103, 7.871664, 19.229863], [1.403195, 5.293293, 20.139424], [3.629141, 6.5833, 21.103054], [5.859202, 7.867084, 21.969558], [3.333187, 4.523316, 0.485486], [5.563249, 5.8071, 1.35199], [7.789195, 7.097108, 2.315621], [3.335286, 4.518736, 3.225182], [5.564531, 5.807177, 3.942433], [7.866851, 6.968776, 5.164578], [3.482712, 6.836199, 16.066221], [3.484791, 4.262803, 15.34456], [5.709307, 5.553752, 14.435229], [3.483015, 6.83634, 13.47698], [3.4818, 4.266408, 12.613772], [5.710456, 5.551664, 11.679407], [3.481934, 6.838736, 10.775637], [3.482426, 4.264699, 9.841272], [5.709375, 5.55406, 8.978065], [3.483082, 6.836649, 8.019815], [3.479435, 4.268304, 7.110484], [5.709678, 5.554202, 6.388823], [3.553702, 1.562331, 17.290466], [5.856023, 2.72393, 18.512611], [8.085267, 4.012371, 19.229863], [3.631359, 1.433999, 20.139424], [5.857305, 2.724007, 21.103054], [8.087367, 4.007791, 21.969558], [5.561351, 0.664023, 0.485486], [7.791413, 1.947806, 1.35199], [10.017359, 3.237814, 2.315621], [5.56345, 0.659443, 3.225182], [7.792695, 1.947883, 3.942433], [10.095016, 3.109482, 5.164578], [5.710876, 2.976905, 16.066221], [10.169283, 8.122096, 15.34456], [7.937472, 1.694458, 14.435229], [5.711179, 2.977047, 13.47698], [10.166292, 8.125701, 12.613772], [7.93862, 1.692371, 11.679407], [5.710098, 2.979443, 10.775637], [5.71059, 0.405406, 9.841272], [7.937539, 1.694767, 8.978065], [5.711246, 2.977355, 8.019815], [5.707599, 0.409011, 7.110484], [7.937842, 1.694908, 6.388823], [5.781867, 5.421625, 17.290466], [8.084187, 6.583223, 18.512611], [10.313432, 7.871664, 19.229863], [5.859523, 5.293293, 20.139424], [8.085469, 6.5833, 21.103054], [10.315531, 7.867084, 21.969558], [7.789516, 4.523316, 0.485486], [10.019577, 5.8071, 1.35199], [12.245523, 7.097108, 2.315621], [7.791615, 4.518736, 3.225182], [10.020859, 5.807177, 3.942433], [12.32318, 6.968776, 5.164578], [7.93904, 6.836199, 16.066221], [7.941119, 4.262803, 15.34456], [10.165636, 5.553752, 14.435229], [7.939343, 6.83634, 13.47698], [7.938128, 4.266408, 12.613772], [10.166784, 5.551664, 11.679407], [7.938262, 6.838736, 10.775637], [7.938754, 4.264699, 9.841272], [10.165703, 5.55406, 8.978065], [7.93941, 6.836649, 8.019815], [7.935763, 4.268304, 7.110484], [10.166006, 5.554202, 6.388823]]}, "relaxed_by_dft_angstrom": {"symbols": ["Mo", "Mo", "Mo", "Mo", "Mo", "Mo", "Mo", "Mo", "Mo", "Mo", "Mo", "Mo", "Mo", "Mo", "Mo", "Mo", "Mo", "Mo", "Mo", "Mo", "Mo", "Mo", "Mo", "Mo", "Mo", "Mo", "Mo", "Mo", "Mo", "Mo", "Mo", "Mo", "Mo", "Mo", "Mo", "Mo", "Mo", "Mo", "Mo", "Mo", "Mo", "Mo", "Mo", "Mo", "Mo", "Mo", "Mo", "Mo", "Mo", "Mo", "Mo", "Mo", "Mo", "Mo", "Mo", "Mo", "Mo", "Mo", "Mo", "Mo", "Mo", "Mo", "Mo", "Mo", "Mo", "Mo", "Mo", "Mo", "Mo", "Mo", "Mo", "Mo", "Mo", "Mo", "Mo", "Mo", "Mo", "Mo", "Mo", "Mo", "Mo", "Mo", "Mo", "Mo", "Mo", "Mo", "Mo", "Mo", "Mo", "Mo", "Mo", "Mo", "Mo", "Mo", "Mo", "Mo"], "cell": [[8.912657, 0.0, 0.0], [4.456328, 7.718587, 0.0], [-1.931076, 0.771859, 22.430559]], "positions": [[-0.900266, 1.562659, 17.299248], [1.403379, 2.722577, 18.505559], [3.626514, 4.017454, 19.21225], [-0.82319, 1.432791, 20.157596], [1.39836, 2.728034, 21.085466], [3.630454, 4.008203, 21.99138], [1.105607, 0.66361, 0.463664], [3.337702, 1.943779, 1.369579], [5.559251, 3.239023, 2.297448], [1.109548, 0.654359, 3.242795], [3.332682, 1.949237, 3.949485], [5.636327, 3.109155, 5.155797], [1.253321, 2.978602, 16.075356], [5.714002, 8.118224, 15.353528], [3.479322, 1.69687, 14.428457], [1.25583, 2.973703, 13.498294], [5.709014, 8.126909, 12.601157], [3.481327, 1.693572, 11.690782], [1.254734, 2.978241, 10.764262], [1.255211, 0.404198, 9.853887], [3.480231, 1.69811, 8.95675], [1.256739, 2.974943, 8.026587], [1.250223, 0.412883, 7.101516], [3.48274, 1.693211, 6.379689], [1.327898, 5.421952, 17.299248], [3.631543, 6.58187, 18.505559], [5.854678, 7.876748, 19.21225], [1.404974, 5.292084, 20.157596], [3.626524, 6.587328, 21.085466], [5.858618, 7.867497, 21.99138], [3.333771, 4.522904, 0.463664], [5.565866, 5.803073, 1.369579], [7.787415, 7.098316, 2.297448], [3.337712, 4.513653, 3.242795], [5.560846, 5.80853, 3.949485], [7.864491, 6.968448, 5.155797], [3.481485, 6.837896, 16.075356], [3.485838, 4.258931, 15.353528], [5.707486, 5.556164, 14.428457], [3.483994, 6.832996, 13.498294], [3.48085, 4.267615, 12.601157], [5.709491, 5.552866, 11.690782], [3.482898, 6.837535, 10.764262], [3.483375, 4.263492, 9.853887], [5.708395, 5.557404, 8.95675], [3.484903, 6.834237, 8.026587], [3.478387, 4.272176, 7.101516], [5.710904, 5.552505, 6.379689], [3.556062, 1.562659, 17.299248], [5.859707, 2.722577, 18.505559], [8.082842, 4.017454, 19.21225], [3.633139, 1.432791, 20.157596], [5.854688, 2.728034, 21.085466], [8.086783, 4.008203, 21.99138], [5.561936, 0.66361, 0.463664], [7.79403, 1.943779, 1.369579], [10.01558, 3.239023, 2.297448], [5.565876, 0.654359, 3.242795], [7.789011, 1.949237, 3.949485], [10.092656, 3.109155, 5.155797], [5.70965, 2.978602, 16.075356], [10.17033, 8.118224, 15.353528], [7.935651, 1.69687, 14.428457], [5.712159, 2.973703, 13.498294], [10.165342, 8.126909, 12.601157], [7.937656, 1.693572, 11.690782], [5.711063, 2.978241, 10.764262], [5.71154, 0.404198, 9.853887], [7.936559, 1.69811, 8.95675], [5.713068, 2.974943, 8.026587], [5.706552, 0.412883, 7.101516], [7.939069, 1.693211, 6.379689], [5.784226, 5.421952, 17.299248], [8.087871, 6.58187, 18.505559], [10.311006, 7.876748, 19.21225], [5.861303, 5.292084, 20.157596], [8.082852, 6.587328, 21.085466], [10.314947, 7.867497, 21.99138], [7.7901, 4.522904, 0.463664], [10.022194, 5.803073, 1.369579], [12.243744, 7.098316, 2.297448], [7.79404, 4.513653, 3.242795], [10.017175, 5.80853, 3.949485], [12.32082, 6.968448, 5.155797], [7.937814, 6.837896, 16.075356], [7.942166, 4.258931, 15.353528], [10.163815, 5.556164, 14.428457], [7.940323, 6.832996, 13.498294], [7.937178, 4.267615, 12.601157], [10.16582, 5.552866, 11.690782], [7.939227, 6.837535, 10.764262], [7.939704, 4.263492, 9.853887], [10.164723, 5.557404, 8.95675], [7.941232, 6.834237, 8.026587], [7.934716, 4.272176, 7.101516], [10.167233, 5.552505, 6.379689]]}}, {"cell": "Σ3(111) tilt boundary with one O", "site": "interstitial, 6 neighbours at 2.12–2.26 Å and the next at 3.39", "energy_from_the_grain_eV": -2.685, "k_mesh": [5, 5, 2], "energy_eV": -477440.3459935437, "stress_GPa": [[1.4027, -0.1388, 0.27], [-0.1388, 1.5612, -0.429], [0.27, -0.429, 0.161]], "total_site_moment_bohr_magnetons": 0.0, "start_made_by": "relaxation in the learned potential PET-MAD", "start_angstrom": {"symbols": ["Mo", "Mo", "Mo", "Mo", "Mo", "Mo", "Mo", "Mo", "Mo", "Mo", "Mo", "Mo", "Mo", "Mo", "Mo", "Mo", "Mo", "Mo", "Mo", "Mo", "Mo", "Mo", "Mo", "Mo", "Mo", "Mo", "Mo", "Mo", "Mo", "Mo", "Mo", "Mo", "Mo", "Mo", "Mo", "Mo", "Mo", "Mo", "Mo", "Mo", "Mo", "Mo", "Mo", "Mo", "Mo", "Mo", "Mo", "Mo", "Mo", "Mo", "Mo", "Mo", "Mo", "Mo", "Mo", "Mo", "Mo", "Mo", "Mo", "Mo", "Mo", "Mo", "Mo", "Mo", "Mo", "Mo", "Mo", "Mo", "Mo", "Mo", "Mo", "Mo", "Mo", "Mo", "Mo", "Mo", "Mo", "Mo", "Mo", "Mo", "Mo", "Mo", "Mo", "Mo", "Mo", "Mo", "Mo", "Mo", "Mo", "Mo", "Mo", "Mo", "Mo", "Mo", "Mo", "Mo", "O"], "cell": [[8.912657, 0.0, 0.0], [4.456328, 7.718587, 0.0], [-1.931076, 0.771859, 22.430559]], "positions": [[-0.895245, 1.568863, 17.302326], [1.33314, 2.707681, 18.577252], [3.646516, 4.048968, 19.229164], [-0.850558, 1.443701, 20.200043], [1.381373, 2.742128, 21.130585], [3.621913, 4.024547, 22.026451], [1.094515, 0.678578, 0.484446], [3.325091, 1.957165, 1.387772], [5.550235, 3.252658, 2.308149], [1.100756, 0.666855, 3.262522], [3.325251, 1.963167, 3.962689], [5.635119, 3.112636, 5.162464], [1.203399, 2.929048, 16.01229], [5.720507, 8.113651, 15.317196], [3.498872, 1.688464, 14.402977], [1.259009, 2.957038, 13.462252], [5.718844, 8.111852, 12.584254], [3.48817, 1.681813, 11.683854], [1.260614, 2.9667, 10.755444], [1.262898, 0.394456, 9.844589], [3.486337, 1.689016, 8.954624], [1.264755, 2.9675, 8.023422], [1.256204, 0.407045, 7.100268], [3.489269, 1.687165, 6.38493], [1.354633, 5.451266, 17.300121], [3.650098, 6.636628, 18.534132], [5.849104, 7.905973, 19.256106], [1.404225, 5.31537, 20.192498], [3.617747, 6.600409, 21.118357], [5.850982, 7.881387, 22.013894], [3.322204, 4.53708, 0.480145], [5.555474, 5.818641, 1.38801], [7.778722, 7.112469, 2.31527], [3.328914, 4.526103, 3.25927], [5.55155, 5.820773, 3.960979], [7.863895, 6.97166, 5.163944], [3.51008, 6.858695, 16.076368], [3.521738, 4.268898, 15.346033], [5.717872, 5.550159, 14.415002], [3.493451, 6.816113, 13.477579], [3.491475, 4.257455, 12.573346], [5.720185, 5.543482, 11.680846], [3.491004, 6.827955, 10.755095], [3.490541, 4.253628, 9.851709], [5.714603, 5.548318, 8.953629], [3.491928, 6.825603, 8.024818], [3.484646, 4.266634, 7.100457], [5.717637, 5.547091, 6.383694], [3.588135, 1.572552, 17.308412], [5.881893, 2.740598, 18.512095], [8.077898, 4.026039, 19.257309], [3.630445, 1.455551, 20.182434], [5.838774, 2.747718, 21.115374], [8.0743, 4.026219, 22.015706], [5.550468, 0.678202, 0.478799], [7.784129, 1.957913, 1.387387], [10.00705, 3.2528, 2.315616], [5.556951, 0.667103, 3.258702], [7.778846, 1.96247, 3.960817], [10.091744, 3.112673, 5.163742], [5.765933, 2.975099, 16.055645], [10.18685, 8.109929, 15.345738], [7.931769, 1.674175, 14.395231], [5.718257, 2.966555, 13.474735], [10.175064, 8.113888, 12.587656], [7.945006, 1.681302, 11.678767], [5.720344, 2.967498, 10.75437], [5.718598, 0.394132, 9.848647], [7.942655, 1.688851, 8.953], [5.719981, 2.966972, 8.024836], [5.712796, 0.407167, 7.101074], [7.945543, 1.687433, 6.383418], [5.806519, 5.436415, 17.304561], [8.100151, 6.606176, 18.515534], [10.305463, 7.898865, 19.231], [5.857571, 5.306222, 20.179071], [8.078098, 6.607377, 21.099915], [10.303286, 7.884573, 22.013107], [7.782295, 4.539073, 0.482494], [10.011099, 5.817547, 1.383579], [12.235082, 7.112117, 2.31087], [7.785432, 4.526247, 3.26061], [10.009247, 5.822259, 3.960218], [12.319657, 6.971642, 5.163214], [7.965285, 6.841019, 16.074978], [7.963848, 4.246046, 15.319815], [10.183918, 5.546867, 14.411616], [7.955882, 6.824941, 13.493504], [7.945028, 4.259542, 12.586844], [10.173303, 5.540482, 11.686008], [7.947457, 6.826929, 10.76034], [7.947448, 4.254197, 9.844968], [10.171029, 5.548119, 8.954299], [7.949134, 6.826326, 8.025345], [7.940635, 4.26659, 7.100558], [10.17355, 5.547067, 6.383193], [2.72977, 3.666013, 17.293101]]}, "relaxed_by_dft_angstrom": {"symbols": ["Mo", "Mo", "Mo", "Mo", "Mo", "Mo", "Mo", "Mo", "Mo", "Mo", "Mo", "Mo", "Mo", "Mo", "Mo", "Mo", "Mo", "Mo", "Mo", "Mo", "Mo", "Mo", "Mo", "Mo", "Mo", "Mo", "Mo", "Mo", "Mo", "Mo", "Mo", "Mo", "Mo", "Mo", "Mo", "Mo", "Mo", "Mo", "Mo", "Mo", "Mo", "Mo", "Mo", "Mo", "Mo", "Mo", "Mo", "Mo", "Mo", "Mo", "Mo", "Mo", "Mo", "Mo", "Mo", "Mo", "Mo", "Mo", "Mo", "Mo", "Mo", "Mo", "Mo", "Mo", "Mo", "Mo", "Mo", "Mo", "Mo", "Mo", "Mo", "Mo", "Mo", "Mo", "Mo", "Mo", "Mo", "Mo", "Mo", "Mo", "Mo", "Mo", "Mo", "Mo", "Mo", "Mo", "Mo", "Mo", "Mo", "Mo", "Mo", "Mo", "Mo", "Mo", "Mo", "Mo", "O"], "cell": [[8.912657, 0.0, 0.0], [4.456328, 7.718587, 0.0], [-1.931076, 0.771859, 22.430559]], "positions": [[-0.907101, 1.56419, 17.30206], [1.277433, 2.765829, 18.562436], [3.618571, 4.113023, 19.228239], [-0.8759, 1.506494, 20.201249], [1.369185, 2.803372, 21.117339], [3.594806, 4.083398, 22.01704], [1.066813, 0.735684, 0.486654], [3.299791, 2.009506, 1.391177], [5.526251, 3.306982, 2.316248], [1.077836, 0.713288, 3.270682], [3.306064, 2.011424, 3.96757], [5.634461, 3.117247, 5.16479], [1.22095, 2.860136, 16.027092], [5.750115, 8.060398, 15.325944], [3.5192, 1.630546, 14.408443], [1.298047, 2.919969, 13.475984], [5.744726, 8.064096, 12.589267], [3.516676, 1.634723, 11.677198], [1.282857, 2.919802, 10.752182], [1.284475, 0.350716, 9.842614], [3.506745, 1.648738, 8.952511], [1.282964, 2.926127, 8.01843], [1.269637, 0.369247, 7.092765], [3.504649, 1.648174, 6.380458], [1.361998, 5.456236, 17.311313], [3.614499, 6.703792, 18.531753], [5.822855, 7.958003, 19.242256], [1.363962, 5.371808, 20.185824], [3.594552, 6.651259, 21.111537], [5.822613, 7.942535, 22.011678], [3.298131, 4.597327, 0.486971], [5.530498, 5.873182, 1.387468], [7.753554, 7.167406, 2.320926], [3.30623, 4.572817, 3.263817], [5.531711, 5.867487, 3.965373], [7.862972, 6.976506, 5.16604], [3.547211, 6.798217, 16.069905], [3.558363, 4.215814, 15.352325], [5.745522, 5.488262, 14.410589], [3.520498, 6.764397, 13.482966], [3.516792, 4.207344, 12.58367], [5.746109, 5.494689, 11.677583], [3.512948, 6.782311, 10.756052], [3.51229, 4.209132, 9.846992], [5.734247, 5.506588, 8.952777], [3.510892, 6.782955, 8.019325], [3.500052, 4.229289, 7.086999], [5.73418, 5.509203, 6.379376], [3.601073, 1.58823, 17.299139], [5.855253, 2.811669, 18.522879], [8.046444, 4.091077, 19.250829], [3.58932, 1.511586, 20.174982], [5.810969, 2.807287, 21.11206], [8.048091, 4.084304, 22.012341], [5.52522, 0.737959, 0.486751], [7.76105, 2.010155, 1.38789], [9.983963, 3.305877, 2.320495], [5.534567, 0.713727, 3.262903], [7.759481, 2.010858, 3.965415], [10.08975, 3.118076, 5.165124], [5.799491, 2.912795, 16.060501], [10.21039, 8.057426, 15.329969], [7.963634, 1.622275, 14.394799], [5.742119, 2.921963, 13.483107], [10.197463, 8.060416, 12.591067], [7.969446, 1.632746, 11.678649], [5.742376, 2.920359, 10.756356], [5.742463, 0.349709, 9.845019], [7.962137, 1.647926, 8.951488], [5.737988, 2.926788, 8.021793], [5.726984, 0.369068, 7.091699], [7.96066, 1.649996, 6.379699], [5.791634, 5.432918, 17.303213], [8.070283, 6.666645, 18.514411], [10.275868, 7.953799, 19.249728], [5.818985, 5.371884, 20.183093], [8.049717, 6.661423, 21.106776], [10.271681, 7.941439, 22.009023], [7.755337, 4.597785, 0.487365], [9.987352, 5.870087, 1.386162], [12.210796, 7.166222, 2.316811], [7.762269, 4.57311, 3.264161], [9.988143, 5.87061, 3.963814], [12.318026, 6.977286, 5.161647], [7.991401, 6.78883, 16.071778], [7.988382, 4.19774, 15.333698], [10.201923, 5.487555, 14.420529], [7.978783, 6.776527, 13.486036], [7.97411, 4.206873, 12.589581], [10.200426, 5.494338, 11.678847], [7.968672, 6.780655, 10.755318], [7.970547, 4.208689, 9.84341], [10.191407, 5.506888, 8.952245], [7.967331, 6.784572, 8.020646], [7.954808, 4.227902, 7.092428], [10.188152, 5.510017, 6.377488], [2.725015, 3.652237, 17.294464]]}}, {"cell": "Σ3(111) tilt boundary with one O", "site": "interstitial, 5 neighbours at 1.99–2.18 Å and the next at 3.26", "energy_from_the_grain_eV": -1.978, "k_mesh": [5, 5, 2], "energy_eV": -477439.6195119502, "stress_GPa": [[1.3284, -0.0045, 0.0593], [-0.0045, 0.6098, 0.0217], [0.0593, 0.0217, -0.4825]], "total_site_moment_bohr_magnetons": 0.0, "start_made_by": "relaxation in the learned potential PET-MAD", "start_angstrom": {"symbols": ["Mo", "Mo", "Mo", "Mo", "Mo", "Mo", "Mo", "Mo", "Mo", "Mo", "Mo", "Mo", "Mo", "Mo", "Mo", "Mo", "Mo", "Mo", "Mo", "Mo", "Mo", "Mo", "Mo", "Mo", "Mo", "Mo", "Mo", "Mo", "Mo", "Mo", "Mo", "Mo", "Mo", "Mo", "Mo", "Mo", "Mo", "Mo", "Mo", "Mo", "Mo", "Mo", "Mo", "Mo", "Mo", "Mo", "Mo", "Mo", "Mo", "Mo", "Mo", "Mo", "Mo", "Mo", "Mo", "Mo", "Mo", "Mo", "Mo", "Mo", "Mo", "Mo", "Mo", "Mo", "Mo", "Mo", "Mo", "Mo", "Mo", "Mo", "Mo", "Mo", "Mo", "Mo", "Mo", "Mo", "Mo", "Mo", "Mo", "Mo", "Mo", "Mo", "Mo", "Mo", "Mo", "Mo", "Mo", "Mo", "Mo", "Mo", "Mo", "Mo", "Mo", "Mo", "Mo", "Mo", "O"], "cell": [[8.912657, 0.0, 0.0], [4.456328, 7.718587, 0.0], [-1.931076, 0.771859, 22.430559]], "positions": [[-0.904047, 1.557181, 17.314779], [1.339437, 2.638934, 18.54503], [3.586456, 3.927394, 19.295453], [-0.869243, 1.338091, 20.187403], [1.344197, 2.637954, 21.12776], [3.587009, 3.925726, 22.01643], [1.062581, 0.582498, 0.492163], [3.294746, 1.865468, 1.389542], [5.516862, 3.163948, 2.3178], [1.068814, 0.586713, 3.258134], [3.289605, 1.8812, 3.955655], [5.627611, 3.103692, 5.160516], [1.357903, 3.007793, 16.070821], [5.732272, 8.153164, 15.324044], [3.506255, 1.719593, 14.365033], [1.270338, 3.056514, 13.451665], [5.7328, 8.210931, 12.572584], [3.508089, 1.77122, 11.661261], [1.284235, 3.057492, 10.750314], [1.286583, 0.483248, 9.836032], [3.505942, 1.77169, 8.944309], [1.284971, 3.047226, 8.015412], [1.274704, 0.478653, 7.09415], [3.509612, 1.75827, 6.378423], [1.343891, 5.397107, 17.316905], [3.591206, 6.491714, 18.518018], [5.801128, 7.780383, 19.268418], [1.361938, 5.207201, 20.187603], [3.582014, 6.5081, 21.122086], [5.810158, 7.780807, 22.020965], [3.291643, 4.441779, 0.488254], [5.521924, 5.72304, 1.388312], [7.744978, 7.022239, 2.31625], [3.297082, 4.446418, 3.25861], [5.518112, 5.740332, 3.956605], [7.854933, 6.962645, 5.161583], [3.507334, 6.948054, 16.066598], [3.509655, 4.558351, 15.133937], [5.740328, 5.648284, 14.394593], [3.51016, 6.985644, 13.422352], [3.507121, 4.379721, 12.530495], [5.739253, 5.637735, 11.664074], [3.509352, 6.922307, 10.739979], [3.510445, 4.338075, 9.826772], [5.736217, 5.630721, 8.943528], [3.513388, 6.907615, 8.015708], [3.502684, 4.337003, 7.090334], [5.738163, 5.618219, 6.379805], [3.555145, 1.398177, 17.514686], [5.839715, 2.636821, 18.529542], [8.043146, 3.938084, 19.249556], [3.594461, 1.32895, 20.218265], [5.82136, 2.637669, 21.124697], [8.04416, 3.922445, 22.020271], [5.519271, 0.582832, 0.49281], [7.748634, 1.865877, 1.388436], [9.97308, 3.164304, 2.314356], [5.525498, 0.586475, 3.260228], [7.747167, 1.881003, 3.956267], [10.082712, 3.103583, 5.160157], [5.664014, 3.008292, 16.063579], [10.200465, 8.153706, 15.326944], [7.96424, 1.807898, 14.44571], [5.752158, 3.056899, 13.45103], [10.193717, 8.211181, 12.57302], [7.964458, 1.784196, 11.667634], [5.734413, 3.056998, 10.749801], [5.734485, 0.483131, 9.835964], [7.962643, 1.774186, 8.948274], [5.741976, 3.047225, 8.015673], [5.730965, 0.478594, 7.094202], [7.965672, 1.758742, 6.379617], [5.758588, 5.399584, 17.318573], [8.047622, 6.460615, 18.524761], [10.283371, 7.782508, 19.259991], [5.820446, 5.202118, 20.186028], [8.03929, 6.498497, 21.120533], [10.277499, 7.780825, 22.021453], [7.746297, 4.441414, 0.487678], [9.977716, 5.72437, 1.387215], [12.201245, 7.022357, 2.315234], [7.753508, 4.446314, 3.258376], [9.974852, 5.739676, 3.955742], [12.311408, 6.963397, 5.161419], [7.963626, 6.847174, 16.074613], [7.970583, 4.292669, 15.378585], [10.184275, 5.646398, 14.394839], [7.967002, 6.884514, 13.469389], [7.963084, 4.338083, 12.583586], [10.189611, 5.63789, 11.664038], [7.966011, 6.916733, 10.750581], [7.967049, 4.341605, 9.836471], [10.188816, 5.630577, 8.94312], [7.969737, 6.906829, 8.015494], [7.95929, 4.336767, 7.093455], [10.193357, 5.61836, 6.379134], [3.533196, 2.819994, 16.127018]]}, "relaxed_by_dft_angstrom": {"symbols": ["Mo", "Mo", "Mo", "Mo", "Mo", "Mo", "Mo", "Mo", "Mo", "Mo", "Mo", "Mo", "Mo", "Mo", "Mo", "Mo", "Mo", "Mo", "Mo", "Mo", "Mo", "Mo", "Mo", "Mo", "Mo", "Mo", "Mo", "Mo", "Mo", "Mo", "Mo", "Mo", "Mo", "Mo", "Mo", "Mo", "Mo", "Mo", "Mo", "Mo", "Mo", "Mo", "Mo", "Mo", "Mo", "Mo", "Mo", "Mo", "Mo", "Mo", "Mo", "Mo", "Mo", "Mo", "Mo", "Mo", "Mo", "Mo", "Mo", "Mo", "Mo", "Mo", "Mo", "Mo", "Mo", "Mo", "Mo", "Mo", "Mo", "Mo", "Mo", "Mo", "Mo", "Mo", "Mo", "Mo", "Mo", "Mo", "Mo", "Mo", "Mo", "Mo", "Mo", "Mo", "Mo", "Mo", "Mo", "Mo", "Mo", "Mo", "Mo", "Mo", "Mo", "Mo", "Mo", "Mo", "O"], "cell": [[8.912657, 0.0, 0.0], [4.456328, 7.718587, 0.0], [-1.931076, 0.771859, 22.430559]], "positions": [[-0.905566, 1.559519, 17.323454], [1.309375, 2.660659, 18.513131], [3.572571, 3.935082, 19.276137], [-0.882042, 1.352142, 20.176145], [1.345171, 2.645645, 21.114272], [3.574867, 3.925297, 22.011595], [1.049688, 0.585019, 0.486065], [3.284283, 1.869152, 1.38367], [5.505405, 3.161202, 2.314361], [1.060201, 0.584537, 3.253621], [3.281605, 1.872488, 3.953979], [5.626515, 3.109139, 5.161221], [1.361879, 2.992112, 16.049006], [5.731651, 8.1266, 15.36003], [3.518304, 1.693025, 14.380962], [1.267637, 3.051475, 13.467902], [5.750895, 8.207436, 12.589245], [3.519196, 1.768572, 11.659821], [1.293975, 3.056861, 10.745293], [1.291975, 0.488324, 9.835831], [3.514864, 1.776135, 8.944071], [1.290254, 3.059574, 8.014924], [1.282308, 0.488704, 7.091935], [3.516861, 1.774067, 6.379976], [1.353213, 5.393054, 17.333039], [3.57411, 6.504876, 18.526408], [5.795327, 7.789803, 19.259882], [1.350995, 5.21205, 20.186806], [3.574294, 6.508335, 21.116074], [5.800085, 7.787433, 22.01272], [3.277818, 4.442276, 0.485866], [5.513863, 5.725688, 1.38372], [7.732163, 7.01834, 2.313866], [3.288004, 4.442987, 3.255078], [5.505613, 5.734651, 3.953014], [7.856135, 6.971302, 5.161751], [3.517926, 6.897881, 16.079264], [3.520739, 4.531233, 15.139203], [5.765003, 5.630892, 14.398061], [3.519742, 6.978824, 13.445491], [3.519513, 4.342554, 12.562412], [5.749407, 5.637436, 11.666818], [3.519574, 6.922002, 10.74582], [3.520606, 4.345576, 9.823979], [5.742882, 5.635107, 8.946347], [3.521928, 6.919196, 8.009201], [3.51106, 4.353478, 7.093125], [5.750218, 5.632535, 6.377282], [3.558329, 1.378037, 17.511431], [5.834725, 2.663612, 18.500348], [8.030508, 3.952527, 19.266149], [3.574887, 1.346005, 20.201754], [5.804237, 2.646225, 21.110775], [8.031526, 3.927217, 22.012346], [5.507048, 0.584764, 0.486716], [7.742246, 1.870376, 1.38204], [9.959871, 3.15914, 2.31823], [5.515247, 0.581028, 3.251082], [7.733453, 1.870409, 3.952679], [10.084964, 3.110078, 5.160973], [5.680398, 2.993082, 16.043074], [10.222293, 8.126888, 15.359562], [7.974919, 1.779696, 14.446101], [5.774107, 3.052408, 13.464158], [10.200603, 8.206885, 12.589019], [7.976449, 1.787, 11.663868], [5.746298, 3.057061, 10.744458], [5.749734, 0.488907, 9.83597], [7.970762, 1.776057, 8.947639], [5.7532, 3.059018, 8.01287], [5.738234, 0.488929, 7.091136], [7.976429, 1.774449, 6.375857], [5.745443, 5.393841, 17.332891], [8.030916, 6.460657, 18.512966], [10.266068, 7.792231, 19.256499], [5.800091, 5.21111, 20.186311], [8.031333, 6.508829, 21.113794], [10.262098, 7.787711, 22.013023], [7.734887, 4.441931, 0.485912], [9.969051, 5.725309, 1.383793], [12.189332, 7.019211, 2.314094], [7.743388, 4.444555, 3.258577], [9.965351, 5.734197, 3.953252], [12.311698, 6.967934, 5.160245], [7.975626, 6.844514, 16.068668], [7.98044, 4.276461, 15.417427], [10.18281, 5.629715, 14.398375], [7.977, 6.885703, 13.48242], [7.97533, 4.3333, 12.580278], [10.201788, 5.636915, 11.666925], [7.97657, 6.917898, 10.749619], [7.976427, 4.351843, 9.837684], [10.199103, 5.634729, 8.946357], [7.97838, 6.919837, 8.017177], [7.9675, 4.346623, 7.09273], [10.200068, 5.632158, 6.378513], [3.528618, 2.807339, 16.126903]]}}, {"cell": "Σ3(111) tilt boundary with one O", "site": "interstitial, 5 neighbours at 1.98–2.20 Å and the next at 3.20", "energy_from_the_grain_eV": -1.921, "k_mesh": [5, 5, 2], "energy_eV": -477439.5668124263, "stress_GPa": [[0.6368, -0.3125, -0.1369], [-0.3125, 1.0074, -0.6075], [-0.1369, -0.6075, -0.3747]], "total_site_moment_bohr_magnetons": 0.0, "start_made_by": "relaxation in the learned potential PET-MAD", "start_angstrom": {"symbols": ["Mo", "Mo", "Mo", "Mo", "Mo", "Mo", "Mo", "Mo", "Mo", "Mo", "Mo", "Mo", "Mo", "Mo", "Mo", "Mo", "Mo", "Mo", "Mo", "Mo", "Mo", "Mo", "Mo", "Mo", "Mo", "Mo", "Mo", "Mo", "Mo", "Mo", "Mo", "Mo", "Mo", "Mo", "Mo", "Mo", "Mo", "Mo", "Mo", "Mo", "Mo", "Mo", "Mo", "Mo", "Mo", "Mo", "Mo", "Mo", "Mo", "Mo", "Mo", "Mo", "Mo", "Mo", "Mo", "Mo", "Mo", "Mo", "Mo", "Mo", "Mo", "Mo", "Mo", "Mo", "Mo", "Mo", "Mo", "Mo", "Mo", "Mo", "Mo", "Mo", "Mo", "Mo", "Mo", "Mo", "Mo", "Mo", "Mo", "Mo", "Mo", "Mo", "Mo", "Mo", "Mo", "Mo", "Mo", "Mo", "Mo", "Mo", "Mo", "Mo", "Mo", "Mo", "Mo", "Mo", "O"], "cell": [[8.912657, 0.0, 0.0], [4.456328, 7.718587, 0.0], [-1.931076, 0.771859, 22.430559]], "positions": [[-0.899615, 1.548308, 17.307468], [1.318992, 2.651418, 18.50187], [3.542313, 3.947143, 19.202723], [-0.91683, 1.35279, 20.146776], [1.300305, 2.645041, 21.071933], [3.529694, 3.920678, 21.973503], [1.002654, 0.563609, 0.439834], [3.233043, 1.836051, 1.333986], [5.454225, 3.139432, 2.274284], [1.000508, 0.530317, 3.187346], [3.236325, 1.825991, 3.903435], [5.604532, 3.104739, 5.152719], [1.331706, 3.032007, 16.087177], [5.790373, 8.173825, 15.376305], [3.564195, 1.758503, 14.450901], [1.341624, 3.038567, 13.521358], [5.79813, 8.201561, 12.630046], [3.571952, 1.77051, 11.716856], [1.344931, 3.054022, 10.803314], [1.35384, 0.487991, 9.894045], [3.580504, 1.773259, 9.012228], [1.305384, 3.030676, 8.088676], [1.307196, 0.466513, 7.149313], [3.495298, 1.816561, 6.389083], [1.32809, 5.408599, 17.308586], [3.546863, 6.511302, 18.500574], [5.770411, 7.80616, 19.203812], [1.312236, 5.212882, 20.145414], [3.527684, 6.502799, 21.073126], [5.759278, 7.779379, 21.971172], [3.232989, 4.43185, 0.443633], [5.465016, 5.70626, 1.338626], [7.678551, 6.98693, 2.278168], [3.231259, 4.416312, 3.168589], [5.446904, 5.704011, 3.938728], [7.854134, 6.954189, 5.164325], [3.5603, 6.891824, 16.086126], [3.561206, 4.313649, 15.380118], [5.793302, 5.618524, 14.450876], [3.56903, 6.899542, 13.522995], [3.568047, 4.33562, 12.639222], [5.807347, 5.629671, 11.726142], [3.579524, 6.920099, 10.804896], [3.604434, 4.357496, 9.935443], [5.868445, 5.676339, 9.047887], [3.591778, 6.9272, 8.077436], [3.765293, 4.461962, 7.338475], [5.83817, 5.651041, 6.395547], [3.556821, 1.548062, 17.309028], [5.773849, 2.651807, 18.501926], [7.997986, 3.947477, 19.200581], [3.540783, 1.353545, 20.150586], [5.757373, 2.643818, 21.074628], [7.987216, 3.921216, 21.968433], [5.457102, 0.569632, 0.443886], [7.683703, 1.846781, 1.339925], [9.893326, 3.137431, 2.237291], [5.465734, 0.559995, 3.221493], [7.652689, 1.836255, 3.930884], [9.9309, 3.026931, 4.914907], [5.789214, 3.031836, 16.087044], [10.245528, 8.173221, 15.377228], [8.020507, 1.758789, 14.451083], [5.798714, 3.037057, 13.523284], [10.255467, 8.197337, 12.630471], [8.028819, 1.76729, 11.716263], [5.81006, 3.055538, 10.80401], [5.797052, 0.481552, 9.883567], [8.004914, 1.766992, 8.996397], [5.823884, 3.060677, 8.073486], [5.750364, 0.481353, 7.097552], [7.971403, 1.733202, 6.387983], [5.785487, 5.408382, 17.307617], [8.00235, 6.512418, 18.501707], [10.226398, 7.806514, 19.203552], [5.767857, 5.212322, 20.148446], [7.986528, 6.502622, 21.074727], [10.214876, 7.778612, 21.975315], [7.681159, 4.434441, 0.439154], [9.907689, 5.714007, 1.340525], [12.131556, 6.99836, 2.280953], [7.67408, 4.428491, 3.204222], [9.90198, 5.719348, 3.947996], [12.312536, 6.931587, 5.156748], [8.016845, 6.891355, 16.086375], [8.018525, 4.314312, 15.376193], [10.24826, 5.618292, 14.4508], [8.0281, 6.899462, 13.518292], [8.030382, 4.334418, 12.630048], [10.259439, 5.624636, 11.717798], [8.041579, 6.921225, 10.801456], [8.039635, 4.346011, 9.892708], [10.254845, 5.655611, 9.016516], [8.060492, 6.936262, 8.029642], [7.988742, 4.335398, 7.142851], [10.253994, 5.55923, 6.409679], [2.254743, 3.658839, 6.337307]]}, "relaxed_by_dft_angstrom": {"symbols": ["Mo", "Mo", "Mo", "Mo", "Mo", "Mo", "Mo", "Mo", "Mo", "Mo", "Mo", "Mo", "Mo", "Mo", "Mo", "Mo", "Mo", "Mo", "Mo", "Mo", "Mo", "Mo", "Mo", "Mo", "Mo", "Mo", "Mo", "Mo", "Mo", "Mo", "Mo", "Mo", "Mo", "Mo", "Mo", "Mo", "Mo", "Mo", "Mo", "Mo", "Mo", "Mo", "Mo", "Mo", "Mo", "Mo", "Mo", "Mo", "Mo", "Mo", "Mo", "Mo", "Mo", "Mo", "Mo", "Mo", "Mo", "Mo", "Mo", "Mo", "Mo", "Mo", "Mo", "Mo", "Mo", "Mo", "Mo", "Mo", "Mo", "Mo", "Mo", "Mo", "Mo", "Mo", "Mo", "Mo", "Mo", "Mo", "Mo", "Mo", "Mo", "Mo", "Mo", "Mo", "Mo", "Mo", "Mo", "Mo", "Mo", "Mo", "Mo", "Mo", "Mo", "Mo", "Mo", "Mo", "O"], "cell": [[8.912657, 0.0, 0.0], [4.456328, 7.718587, 0.0], [-1.931076, 0.771859, 22.430559]], "positions": [[-0.899657, 1.553474, 17.310939], [1.301848, 2.624971, 18.494721], [3.530957, 3.925255, 19.200042], [-0.927404, 1.327181, 20.144093], [1.301234, 2.623632, 21.074733], [3.525896, 3.895316, 21.973001], [1.00066, 0.544294, 0.44806], [3.231247, 1.831475, 1.341705], [5.449362, 3.119578, 2.27169], [0.998767, 0.527534, 3.190156], [3.252468, 1.798705, 3.927126], [5.586476, 3.119137, 5.138524], [1.350392, 3.053515, 16.086321], [5.803301, 8.19471, 15.389366], [3.582004, 1.780026, 14.458143], [1.351764, 3.057035, 13.523595], [5.810978, 8.218604, 12.634222], [3.578335, 1.786949, 11.722014], [1.349249, 3.07142, 10.808778], [1.354691, 0.510431, 9.879914], [3.585691, 1.772973, 8.997093], [1.290047, 3.041117, 8.078476], [1.294235, 0.465316, 7.109796], [3.501219, 1.826163, 6.405733], [1.328639, 5.410027, 17.311363], [3.531356, 6.482851, 18.495298], [5.75952, 7.784858, 19.201786], [1.300937, 5.187931, 20.144438], [3.527465, 6.482905, 21.075147], [5.75576, 7.754932, 21.97363], [3.225771, 4.408561, 0.448984], [5.46225, 5.691094, 1.341399], [7.683664, 6.972158, 2.286393], [3.236606, 4.397264, 3.188409], [5.459498, 5.684472, 3.93146], [7.854972, 6.968214, 5.157757], [3.576523, 6.915735, 16.088566], [3.579372, 4.338403, 15.386229], [5.8093, 5.642851, 14.46221], [3.580463, 6.916374, 13.522267], [3.580312, 4.357691, 12.645523], [5.812988, 5.646724, 11.721536], [3.585903, 6.937918, 10.80391], [3.579201, 4.36028, 9.905477], [5.86324, 5.685309, 9.023415], [3.576489, 6.953648, 8.074056], [3.745881, 4.469433, 7.329481], [5.804213, 5.651518, 6.384713], [3.556095, 1.553765, 17.313], [5.759796, 2.624866, 18.495093], [7.985426, 3.923816, 19.201791], [3.528519, 1.326592, 20.140502], [5.75557, 2.623423, 21.075002], [7.981981, 3.898419, 21.972044], [5.454346, 0.548016, 0.449536], [7.688055, 1.834101, 1.343658], [9.903569, 3.113911, 2.250664], [5.472773, 0.547913, 3.199825], [7.645111, 1.806861, 3.940459], [9.89824, 3.03993, 4.921715], [5.807257, 3.05356, 16.087543], [10.258549, 8.195346, 15.389021], [8.037298, 1.783088, 14.455049], [5.807585, 3.056981, 13.522238], [10.270936, 8.219474, 12.632529], [8.036588, 1.785525, 11.71895], [5.813803, 3.074723, 10.80391], [5.800357, 0.497971, 9.88979], [8.009419, 1.78193, 8.98678], [5.81966, 3.061583, 8.072474], [5.746183, 0.492458, 7.058896], [7.977324, 1.761958, 6.394894], [5.782469, 5.410678, 17.311403], [7.987896, 6.481427, 18.496313], [10.216908, 7.784701, 19.199473], [5.756745, 5.187673, 20.142824], [7.985325, 6.4842, 21.078422], [10.208766, 7.755562, 21.973523], [7.682187, 4.411891, 0.447325], [9.917258, 5.692777, 1.353882], [12.135374, 6.971713, 2.277614], [7.682545, 4.408906, 3.202217], [9.917639, 5.714164, 3.977187], [12.313647, 6.921555, 5.142263], [8.033344, 6.915308, 16.091048], [8.032014, 4.334602, 15.38876], [10.262025, 5.644443, 14.45998], [8.036579, 6.916807, 13.521274], [8.039259, 4.35952, 12.633912], [10.265346, 5.642945, 11.724757], [8.048977, 6.942409, 10.808301], [8.04275, 4.359043, 9.880465], [10.248977, 5.676511, 9.009784], [8.044821, 6.94273, 8.032519], [7.964395, 4.348944, 7.112747], [10.244618, 5.584783, 6.433367], [2.244666, 3.633635, 6.341245]]}}, {"cell": "clean Σ5(310) tilt boundary", "k_mesh": [4, 3, 2], "energy_eV": -536478.7036538422, "stress_GPa": [[3.341, 0.0, -0.0], [0.0, 1.9473, -0.0], [-0.0, -0.0, 0.4191]], "total_site_moment_bohr_magnetons": 0.0, "start_made_by": "relaxation in the learned potential PET-OMat", "start_angstrom": {"symbols": ["Mo", "Mo", "Mo", "Mo", "Mo", "Mo", "Mo", "Mo", "Mo", "Mo", "Mo", "Mo", "Mo", "Mo", "Mo", "Mo", "Mo", "Mo", "Mo", "Mo", "Mo", "Mo", "Mo", "Mo", "Mo", "Mo", "Mo", "Mo", "Mo", "Mo", "Mo", "Mo", "Mo", "Mo", "Mo", "Mo", "Mo", "Mo", "Mo", "Mo", "Mo", "Mo", "Mo", "Mo", "Mo", "Mo", "Mo", "Mo", "Mo", "Mo", "Mo", "Mo", "Mo", "Mo", "Mo", "Mo", "Mo", "Mo", "Mo", "Mo", "Mo", "Mo", "Mo", "Mo", "Mo", "Mo", "Mo", "Mo", "Mo", "Mo", "Mo", "Mo", "Mo", "Mo", "Mo", "Mo", "Mo", "Mo", "Mo", "Mo", "Mo", "Mo", "Mo", "Mo", "Mo", "Mo", "Mo", "Mo", "Mo", "Mo", "Mo", "Mo", "Mo", "Mo", "Mo", "Mo", "Mo", "Mo", "Mo", "Mo", "Mo", "Mo", "Mo", "Mo", "Mo", "Mo", "Mo", "Mo"], "cell": [[9.4533, 0.0, 0.0], [0.0, 9.964653, 0.0], [0.0, 0.0, 18.447028]], "positions": [[1.595761, 3.231498, 14.533209], [3.253524, 1.236072, 15.439747], [3.229547, 4.246029, 16.446156], [1.664673, 2.236497, 17.459469], [0.089123, 0.262707, 18.42249], [3.229547, 3.235501, 0.988775], [1.677974, 1.263132, 1.995184], [1.595761, 4.250032, 2.901722], [3.5426, 2.213315, 4.105708], [1.96705, 0.285889, 13.329222], [2.338338, 3.231498, 12.125236], [0.680576, 1.236072, 11.218698], [3.855652, 4.246029, 10.212289], [2.269427, 2.236497, 9.198976], [0.693877, 0.262707, 8.235955], [3.855652, 3.235501, 7.222642], [2.256126, 1.263132, 6.216233], [2.338338, 4.250032, 5.309695], [3.171311, 8.213825, 14.533209], [4.829074, 6.218399, 15.439747], [4.805097, 9.228356, 16.446156], [3.240223, 7.218823, 17.459469], [1.664673, 5.245033, 18.42249], [4.805097, 8.217828, 0.988775], [3.253524, 6.245458, 1.995184], [3.171311, 9.232358, 2.901722], [5.11815, 7.195641, 4.105708], [3.5426, 5.268216, 13.329222], [3.913888, 8.213825, 12.125236], [2.256126, 6.218399, 11.218698], [5.431202, 9.228356, 10.212289], [3.844977, 7.218823, 9.198976], [2.269427, 5.245033, 8.235955], [5.431202, 8.217828, 7.222642], [3.831676, 6.245458, 6.216233], [3.913888, 9.232358, 5.309695], [4.746861, 3.231498, 14.533209], [6.404624, 1.236072, 15.439747], [6.380647, 4.246029, 16.446156], [4.815773, 2.236497, 17.459469], [3.240223, 0.262707, 18.42249], [6.380647, 3.235501, 0.988775], [4.829074, 1.263132, 1.995184], [4.746861, 4.250032, 2.901722], [6.6937, 2.213315, 4.105708], [5.11815, 0.285889, 13.329222], [5.489438, 3.231498, 12.125236], [3.831676, 1.236072, 11.218698], [7.006752, 4.246029, 10.212289], [5.420527, 2.236497, 9.198976], [3.844977, 0.262707, 8.235955], [7.006752, 3.235501, 7.222642], [5.407226, 1.263132, 6.216233], [5.489438, 4.250032, 5.309695], [6.322411, 8.213825, 14.533209], [7.980174, 6.218399, 15.439747], [7.956197, 9.228356, 16.446156], [6.391323, 7.218823, 17.459469], [4.815773, 5.245033, 18.42249], [7.956197, 8.217828, 0.988775], [6.404624, 6.245458, 1.995184], [6.322411, 9.232358, 2.901722], [8.26925, 7.195641, 4.105708], [6.6937, 5.268216, 13.329222], [7.064988, 8.213825, 12.125236], [5.407226, 6.218399, 11.218698], [8.582302, 9.228356, 10.212289], [6.996077, 7.218823, 9.198976], [5.420527, 5.245033, 8.235955], [8.582302, 8.217828, 7.222642], [6.982776, 6.245458, 6.216233], [7.064988, 9.232358, 5.309695], [7.897961, 3.231498, 14.533209], [0.102424, 1.236072, 15.439747], [0.078447, 4.246029, 16.446156], [7.966873, 2.236497, 17.459469], [6.391323, 0.262707, 18.42249], [0.078447, 3.235501, 0.988775], [7.980174, 1.263132, 1.995184], [7.897961, 4.250032, 2.901722], [0.3915, 2.213315, 4.105708], [8.26925, 0.285889, 13.329222], [8.640538, 3.231498, 12.125236], [6.982776, 1.236072, 11.218698], [0.704552, 4.246029, 10.212289], [8.571627, 2.236497, 9.198976], [6.996077, 0.262707, 8.235955], [0.704552, 3.235501, 7.222642], [8.558326, 1.263132, 6.216233], [8.640538, 4.250032, 5.309695], [0.020211, 8.213825, 14.533209], [1.677974, 6.218399, 15.439747], [1.653997, 9.228356, 16.446156], [0.089123, 7.218823, 17.459469], [7.966873, 5.245033, 18.42249], [1.653997, 8.217828, 0.988775], [0.102424, 6.245458, 1.995184], [0.020211, 9.232358, 2.901722], [1.96705, 7.195641, 4.105708], [0.3915, 5.268216, 13.329222], [0.762788, 8.213825, 12.125236], [8.558326, 6.218399, 11.218698], [2.280102, 9.228356, 10.212289], [0.693877, 7.218823, 9.198976], [8.571627, 5.245033, 8.235955], [2.280102, 8.217828, 7.222642], [0.680576, 6.245458, 6.216233], [0.762788, 9.232358, 5.309695]]}, "relaxed_by_dft_angstrom": {"symbols": ["Mo", "Mo", "Mo", "Mo", "Mo", "Mo", "Mo", "Mo", "Mo", "Mo", "Mo", "Mo", "Mo", "Mo", "Mo", "Mo", "Mo", "Mo", "Mo", "Mo", "Mo", "Mo", "Mo", "Mo", "Mo", "Mo", "Mo", "Mo", "Mo", "Mo", "Mo", "Mo", "Mo", "Mo", "Mo", "Mo", "Mo", "Mo", "Mo", "Mo", "Mo", "Mo", "Mo", "Mo", "Mo", "Mo", "Mo", "Mo", "Mo", "Mo", "Mo", "Mo", "Mo", "Mo", "Mo", "Mo", "Mo", "Mo", "Mo", "Mo", "Mo", "Mo", "Mo", "Mo", "Mo", "Mo", "Mo", "Mo", "Mo", "Mo", "Mo", "Mo", "Mo", "Mo", "Mo", "Mo", "Mo", "Mo", "Mo", "Mo", "Mo", "Mo", "Mo", "Mo", "Mo", "Mo", "Mo", "Mo", "Mo", "Mo", "Mo", "Mo", "Mo", "Mo", "Mo", "Mo", "Mo", "Mo", "Mo", "Mo", "Mo", "Mo", "Mo", "Mo", "Mo", "Mo", "Mo", "Mo"], "cell": [[9.4533, 0.0, 0.0], [0.0, 9.964653, 0.0], [0.0, 0.0, 18.447028]], "positions": [[1.545399, 3.231397, 14.525687], [3.215386, 1.236383, 15.444027], [3.210681, 4.246553, 16.451432], [1.638104, 2.239576, 17.453276], [0.062554, 0.259628, 18.428683], [3.210681, 3.234977, 0.983498], [1.639836, 1.262821, 1.990903], [1.545399, 4.250133, 2.909244], [3.5426, 2.216938, 4.105708], [1.96705, 0.282266, 13.329222], [2.388701, 3.231397, 12.132758], [0.718713, 1.236383, 11.214417], [3.874518, 4.246553, 10.207012], [2.295996, 2.239576, 9.205169], [0.720446, 0.259628, 8.229762], [3.874518, 3.234977, 7.227918], [2.294263, 1.262821, 6.220513], [2.388701, 4.250133, 5.302173], [3.120949, 8.213724, 14.525687], [4.790936, 6.218709, 15.444027], [4.786231, 9.22888, 16.451432], [3.213654, 7.221902, 17.453276], [1.638104, 5.241955, 18.428683], [4.786231, 8.217304, 0.983498], [3.215386, 6.245147, 1.990903], [3.120949, 9.23246, 2.909244], [5.11815, 7.199264, 4.105708], [3.5426, 5.264593, 13.329222], [3.964251, 8.213724, 12.132758], [2.294263, 6.218709, 11.214417], [5.450068, 9.22888, 10.207012], [3.871546, 7.221902, 9.205169], [2.295996, 5.241955, 8.229762], [5.450068, 8.217304, 7.227918], [3.869813, 6.245147, 6.220513], [3.964251, 9.23246, 5.302173], [4.696499, 3.231397, 14.525687], [6.366486, 1.236383, 15.444027], [6.361781, 4.246553, 16.451432], [4.789204, 2.239576, 17.453276], [3.213654, 0.259628, 18.428683], [6.361781, 3.234977, 0.983498], [4.790936, 1.262821, 1.990903], [4.696499, 4.250133, 2.909244], [6.6937, 2.216938, 4.105708], [5.11815, 0.282266, 13.329222], [5.539801, 3.231397, 12.132758], [3.869813, 1.236383, 11.214417], [7.025618, 4.246553, 10.207012], [5.447096, 2.239576, 9.205169], [3.871546, 0.259628, 8.229762], [7.025618, 3.234977, 7.227918], [5.445363, 1.262821, 6.220513], [5.539801, 4.250133, 5.302173], [6.272049, 8.213724, 14.525687], [7.942036, 6.218709, 15.444027], [7.937331, 9.22888, 16.451432], [6.364754, 7.221902, 17.453276], [4.789204, 5.241955, 18.428683], [7.937331, 8.217304, 0.983498], [6.366486, 6.245147, 1.990903], [6.272049, 9.23246, 2.909244], [8.26925, 7.199264, 4.105708], [6.6937, 5.264593, 13.329222], [7.115351, 8.213724, 12.132758], [5.445363, 6.218709, 11.214417], [8.601168, 9.22888, 10.207012], [7.022646, 7.221902, 9.205169], [5.447096, 5.241955, 8.229762], [8.601168, 8.217304, 7.227918], [7.020913, 6.245147, 6.220513], [7.115351, 9.23246, 5.302173], [7.847599, 3.231397, 14.525687], [0.064286, 1.236383, 15.444027], [0.059581, 4.246553, 16.451432], [7.940304, 2.239576, 17.453276], [6.364754, 0.259628, 18.428683], [0.059581, 3.234977, 0.983498], [7.942036, 1.262821, 1.990903], [7.847599, 4.250133, 2.909244], [0.3915, 2.216938, 4.105708], [8.26925, 0.282266, 13.329222], [8.690901, 3.231397, 12.132758], [7.020913, 1.236383, 11.214417], [0.723418, 4.246553, 10.207012], [8.598196, 2.239576, 9.205169], [7.022646, 0.259628, 8.229762], [0.723418, 3.234977, 7.227918], [8.596463, 1.262821, 6.220513], [8.690901, 4.250133, 5.302173], [-0.030151, 8.213724, 14.525687], [1.639836, 6.218709, 15.444027], [1.635131, 9.22888, 16.451432], [0.062554, 7.221902, 17.453276], [7.940304, 5.241955, 18.428683], [1.635131, 8.217304, 0.983498], [0.064286, 6.245147, 1.990903], [-0.030151, 9.23246, 2.909244], [1.96705, 7.199264, 4.105708], [0.3915, 5.264593, 13.329222], [0.813151, 8.213724, 12.132758], [8.596463, 6.218709, 11.214417], [2.298968, 9.22888, 10.207012], [0.720446, 7.221902, 9.205169], [8.598196, 5.241955, 8.229762], [2.298968, 8.217304, 7.227918], [0.718713, 6.245147, 6.220513], [0.813151, 9.23246, 5.302173]]}}, {"cell": "Σ5(310) tilt boundary with one O", "site": "interstitial, 6 neighbours at 2.12–2.34 Å and the next at 2.94", "energy_from_the_grain_eV": -2.241, "k_mesh": [4, 3, 2], "energy_eV": -537047.1116189916, "stress_GPa": [[2.9085, -0.0034, -0.0986], [-0.0034, 1.5146, 0.0052], [-0.0986, 0.0052, -0.2674]], "total_site_moment_bohr_magnetons": 0.0, "start_made_by": "relaxation in the learned potential PET-MAD", "start_angstrom": {"symbols": ["Mo", "Mo", "Mo", "Mo", "Mo", "Mo", "Mo", "Mo", "Mo", "Mo", "Mo", "Mo", "Mo", "Mo", "Mo", "Mo", "Mo", "Mo", "Mo", "Mo", "Mo", "Mo", "Mo", "Mo", "Mo", "Mo", "Mo", "Mo", "Mo", "Mo", "Mo", "Mo", "Mo", "Mo", "Mo", "Mo", "Mo", "Mo", "Mo", "Mo", "Mo", "Mo", "Mo", "Mo", "Mo", "Mo", "Mo", "Mo", "Mo", "Mo", "Mo", "Mo", "Mo", "Mo", "Mo", "Mo", "Mo", "Mo", "Mo", "Mo", "Mo", "Mo", "Mo", "Mo", "Mo", "Mo", "Mo", "Mo", "Mo", "Mo", "Mo", "Mo", "Mo", "Mo", "Mo", "Mo", "Mo", "Mo", "Mo", "Mo", "Mo", "Mo", "Mo", "Mo", "Mo", "Mo", "Mo", "Mo", "Mo", "Mo", "Mo", "Mo", "Mo", "Mo", "Mo", "Mo", "Mo", "Mo", "Mo", "Mo", "Mo", "Mo", "Mo", "Mo", "Mo", "Mo", "Mo", "Mo", "O"], "cell": [[9.4533, 0.0, 0.0], [0.0, 9.964653, 0.0], [0.0, 0.0, 18.447028]], "positions": [[1.543743, 3.239287, 14.527008], [3.209732, 1.241658, 15.44973], [3.203518, 4.254572, 16.453196], [1.628926, 2.246216, 17.454267], [0.057081, 0.264928, 18.426265], [3.193936, 3.241508, 0.968736], [1.627237, 1.267759, 1.985448], [1.525862, 4.259196, 2.911495], [3.452446, 2.183744, 4.081968], [1.969269, 0.287535, 13.333562], [2.40066, 3.2336, 12.140975], [0.727435, 1.23763, 11.222829], [3.88243, 4.248494, 10.213301], [2.305798, 2.241431, 9.216882], [0.727863, 0.258086, 8.242355], [3.894269, 3.234981, 7.241547], [2.28188, 1.278788, 6.242227], [2.392503, 4.254679, 5.310873], [3.118495, 8.22033, 14.526739], [4.784339, 6.226585, 15.448292], [4.77892, 9.23322, 16.457884], [3.200962, 7.234066, 17.455573], [1.625829, 5.253392, 18.426743], [4.774159, 8.216034, 0.988024], [3.206583, 6.225799, 1.986167], [3.043849, 9.172921, 2.874188], [5.121067, 7.143039, 4.112236], [3.544657, 5.27109, 13.33411], [3.976861, 8.214249, 12.141478], [2.303278, 6.220625, 11.221073], [5.458641, 9.228477, 10.214161], [3.884086, 7.226346, 9.213605], [2.310025, 5.246709, 8.23981], [5.462778, 8.208054, 7.24027], [3.878599, 6.23768, 6.231524], [3.991114, 9.210107, 5.290307], [4.694583, 3.239553, 14.525497], [6.36174, 1.24248, 15.449478], [6.355667, 4.254448, 16.455813], [4.780893, 2.252479, 17.441228], [3.21867, 0.273525, 18.429967], [6.343597, 3.245039, 0.978172], [4.778013, 1.284466, 1.936096], [4.667623, 4.253497, 2.915583], [6.799909, 2.189008, 4.142375], [5.120059, 0.285222, 13.334709], [5.552029, 3.233217, 12.141434], [3.877422, 1.236489, 11.218533], [7.034345, 4.248858, 10.216255], [5.456123, 2.244059, 9.224429], [3.880496, 0.259912, 8.240607], [7.041626, 3.233174, 7.250746], [5.456727, 1.271299, 6.272109], [5.569595, 4.247169, 5.306769], [6.269731, 8.220792, 14.527406], [7.9357, 6.226982, 15.447349], [7.928923, 9.234683, 16.454597], [6.352251, 7.233768, 17.457628], [4.778747, 5.251693, 18.430999], [7.915867, 8.231203, 0.995622], [6.359106, 6.247878, 1.993457], [6.226798, 9.224182, 2.951692], [8.281859, 7.172741, 4.109036], [6.695647, 5.271073, 13.334804], [7.12804, 8.213907, 12.141711], [5.454629, 6.220374, 11.220049], [8.611903, 9.227834, 10.219855], [7.036378, 7.226969, 9.214499], [5.458037, 5.243155, 8.238321], [8.616502, 8.217567, 7.237078], [7.031072, 6.217966, 6.237338], [7.18696, 9.166344, 5.360181], [7.845922, 3.2403, 14.52615], [0.058468, 1.243565, 15.444744], [0.05192, 4.253818, 16.452431], [7.93149, 2.248599, 17.45073], [6.357685, 0.264881, 18.430464], [0.046318, 3.246159, 0.983639], [7.958494, 1.289102, 1.974699], [7.845902, 4.261255, 2.912273], [0.396861, 2.225643, 4.11195], [8.271095, 0.287566, 13.335157], [8.702865, 3.232941, 12.140157], [7.029664, 1.235818, 11.21828], [0.732751, 4.247881, 10.217711], [8.607874, 2.239523, 9.213804], [7.018271, 0.267551, 8.239741], [0.737583, 3.239555, 7.239076], [8.612453, 1.258803, 6.235612], [8.712102, 4.255841, 5.313049], [-0.032547, 8.221828, 14.527195], [1.632207, 6.226504, 15.446459], [1.625275, 9.232024, 16.450061], [0.044102, 7.22995, 17.45122], [7.927517, 5.253858, 18.428843], [1.619503, 8.225243, 0.990504], [0.052779, 6.253794, 1.984634], [-0.063161, 9.236294, 2.920714], [1.959769, 7.170518, 4.119917], [0.393626, 5.270038, 13.334551], [0.825933, 8.215749, 12.140991], [8.606927, 6.220479, 11.221773], [2.308635, 9.22894, 10.215197], [0.738748, 7.221614, 9.220114], [8.610895, 5.244818, 8.24298], [2.32076, 8.224827, 7.225404], [0.73083, 6.244968, 6.24023], [0.840986, 9.228276, 5.302854], [5.140169, 0.86236, 4.089988]]}, "relaxed_by_dft_angstrom": {"symbols": ["Mo", "Mo", "Mo", "Mo", "Mo", "Mo", "Mo", "Mo", "Mo", "Mo", "Mo", "Mo", "Mo", "Mo", "Mo", "Mo", "Mo", "Mo", "Mo", "Mo", "Mo", "Mo", "Mo", "Mo", "Mo", "Mo", "Mo", "Mo", "Mo", "Mo", "Mo", "Mo", "Mo", "Mo", "Mo", "Mo", "Mo", "Mo", "Mo", "Mo", "Mo", "Mo", "Mo", "Mo", "Mo", "Mo", "Mo", "Mo", "Mo", "Mo", "Mo", "Mo", "Mo", "Mo", "Mo", "Mo", "Mo", "Mo", "Mo", "Mo", "Mo", "Mo", "Mo", "Mo", "Mo", "Mo", "Mo", "Mo", "Mo", "Mo", "Mo", "Mo", "Mo", "Mo", "Mo", "Mo", "Mo", "Mo", "Mo", "Mo", "Mo", "Mo", "Mo", "Mo", "Mo", "Mo", "Mo", "Mo", "Mo", "Mo", "Mo", "Mo", "Mo", "Mo", "Mo", "Mo", "Mo", "Mo", "Mo", "Mo", "Mo", "Mo", "Mo", "Mo", "Mo", "Mo", "Mo", "Mo", "O"], "cell": [[9.4533, 0.0, 0.0], [0.0, 9.964653, 0.0], [0.0, 0.0, 18.447028]], "positions": [[1.54113, 3.235597, 14.526989], [3.215225, 1.238177, 15.44731], [3.204761, 4.250137, 16.451201], [1.633777, 2.243548, 17.450352], [0.059453, 0.259109, 18.419481], [3.196843, 3.235854, 0.982627], [1.642249, 1.263655, 1.978599], [1.534963, 4.257055, 2.917962], [3.418201, 2.179237, 4.057017], [1.970622, 0.289727, 13.33135], [2.398077, 3.238925, 12.144969], [0.720676, 1.240538, 11.225005], [3.883531, 4.248299, 10.216987], [2.304844, 2.24184, 9.227313], [0.726363, 0.258136, 8.249667], [3.892276, 3.236923, 7.227217], [2.277277, 1.277839, 6.266799], [2.401445, 4.245527, 5.317389], [3.116764, 8.216802, 14.528109], [4.790876, 6.222112, 15.447113], [4.782243, 9.229984, 16.452643], [3.206123, 7.223373, 17.451879], [1.62926, 5.250584, 18.426423], [4.785037, 8.218132, 0.984887], [3.214833, 6.231966, 1.985971], [3.065792, 9.175925, 2.868721], [5.118762, 7.191794, 4.11043], [3.543433, 5.272969, 13.335489], [3.972727, 8.21474, 12.14405], [2.296308, 6.221934, 11.218752], [5.456608, 9.229591, 10.217474], [3.881349, 7.223425, 9.215242], [2.305712, 5.244507, 8.240696], [5.454284, 8.216876, 7.239306], [3.881073, 6.250709, 6.231674], [3.958476, 9.231908, 5.292638], [4.687617, 3.238387, 14.523451], [6.366988, 1.239403, 15.440833], [6.355347, 4.2492, 16.452143], [4.785373, 2.244331, 17.440318], [3.213393, 0.263902, 18.42388], [6.347267, 3.238281, 0.994373], [4.790588, 1.282257, 1.932472], [4.681619, 4.249466, 2.915877], [6.823881, 2.180708, 4.165327], [5.119548, 0.284994, 13.334693], [5.551393, 3.237966, 12.145743], [3.872038, 1.238777, 11.228715], [7.034175, 4.249281, 10.217885], [5.453697, 2.243358, 9.22824], [3.878402, 0.258482, 8.244421], [7.042115, 3.234762, 7.238995], [5.447127, 1.280139, 6.287075], [5.557746, 4.24812, 5.305709], [6.26684, 8.215301, 14.525979], [7.94253, 6.222647, 15.450394], [7.931582, 9.231169, 16.44895], [6.357611, 7.224083, 17.454521], [4.781938, 5.242081, 18.428747], [7.930849, 8.218851, 0.992816], [6.358058, 6.252104, 1.991417], [6.274083, 9.234943, 2.935108], [8.267043, 7.180579, 4.102567], [6.695419, 5.273025, 13.333772], [7.122662, 8.216245, 12.141622], [5.448022, 6.221346, 11.221874], [8.612644, 9.22771, 10.222563], [7.032938, 7.222483, 9.217906], [5.456936, 5.240729, 8.240129], [8.615543, 8.219124, 7.235579], [7.024222, 6.231334, 6.236556], [7.172142, 9.174988, 5.354841], [7.840976, 3.239388, 14.52405], [0.064899, 1.241104, 15.44425], [0.054036, 4.247924, 16.450318], [7.934149, 2.242619, 17.441398], [6.360858, 0.25838, 18.425951], [0.053868, 3.247873, 0.979421], [7.962087, 1.279439, 1.954006], [7.838068, 4.2461, 2.904841], [0.39383, 2.202767, 4.111321], [8.268599, 0.289695, 13.337877], [8.698051, 3.235275, 12.142167], [7.023744, 1.237636, 11.221965], [0.731439, 4.247109, 10.218977], [8.605229, 2.242708, 9.21882], [7.025525, 0.26333, 8.245601], [0.732365, 3.246887, 7.243033], [8.597187, 1.262916, 6.2436], [8.7048, 4.257316, 5.304181], [-0.038073, 8.22155, 14.527164], [1.641025, 6.222139, 15.444152], [1.625994, 9.228324, 16.446789], [0.052599, 7.218966, 17.445059], [7.933356, 5.245099, 18.428348], [1.623492, 8.219743, 0.987246], [0.059884, 6.249596, 1.987657], [-0.061276, 9.236018, 2.927002], [1.971592, 7.180432, 4.120068], [0.39285, 5.272079, 13.334806], [0.824279, 8.221067, 12.14247], [8.597889, 6.221451, 11.22526], [2.307204, 9.230395, 10.220261], [0.73257, 7.217754, 9.22519], [8.609731, 5.2497, 8.24291], [2.309083, 8.217526, 7.228913], [0.725753, 6.248867, 6.235306], [0.844769, 9.234236, 5.295444], [5.123587, 0.915289, 4.10852]]}}, {"cell": "Σ5(310) tilt boundary with one O", "site": "interstitial, with like sites only 2.29 Å apart, 5 neighbours at 2.07–2.16 Å and the next at 2.87", "energy_from_the_grain_eV": -1.953, "k_mesh": [4, 3, 2], "energy_eV": -537046.8085604103, "stress_GPa": [[2.9383, 0.0083, -0.0704], [0.0083, 1.3838, 0.0333], [-0.0704, 0.0333, -0.8104]], "total_site_moment_bohr_magnetons": 0.0, "start_made_by": "relaxation in the learned potential PET-MAD", "start_angstrom": {"symbols": ["Mo", "Mo", "Mo", "Mo", "Mo", "Mo", "Mo", "Mo", "Mo", "Mo", "Mo", "Mo", "Mo", "Mo", "Mo", "Mo", "Mo", "Mo", "Mo", "Mo", "Mo", "Mo", "Mo", "Mo", "Mo", "Mo", "Mo", "Mo", "Mo", "Mo", "Mo", "Mo", "Mo", "Mo", "Mo", "Mo", "Mo", "Mo", "Mo", "Mo", "Mo", "Mo", "Mo", "Mo", "Mo", "Mo", "Mo", "Mo", "Mo", "Mo", "Mo", "Mo", "Mo", "Mo", "Mo", "Mo", "Mo", "Mo", "Mo", "Mo", "Mo", "Mo", "Mo", "Mo", "Mo", "Mo", "Mo", "Mo", "Mo", "Mo", "Mo", "Mo", "Mo", "Mo", "Mo", "Mo", "Mo", "Mo", "Mo", "Mo", "Mo", "Mo", "Mo", "Mo", "Mo", "Mo", "Mo", "Mo", "Mo", "Mo", "Mo", "Mo", "Mo", "Mo", "Mo", "Mo", "Mo", "Mo", "Mo", "Mo", "Mo", "Mo", "Mo", "Mo", "Mo", "Mo", "Mo", "Mo", "O"], "cell": [[9.4533, 0.0, 0.0], [0.0, 9.964653, 0.0], [0.0, 0.0, 18.447028]], "positions": [[1.541137, 3.241848, 14.525139], [3.205928, 1.244057, 15.443943], [3.198095, 4.255841, 16.450596], [1.626263, 2.248139, 17.452049], [0.05364, 0.26578, 18.4172], [3.19045, 3.239251, 0.985691], [1.622047, 1.274808, 1.995298], [1.53766, 4.252803, 2.914952], [3.557279, 2.216794, 4.117551], [1.969951, 0.290537, 13.3361], [2.404988, 3.237322, 12.144371], [0.731571, 1.241383, 11.227401], [3.886592, 4.253157, 10.219535], [2.311581, 2.246328, 9.224284], [0.737978, 0.264229, 8.255287], [3.895877, 3.239245, 7.240443], [2.324509, 1.270209, 6.242932], [2.399401, 4.255978, 5.313506], [3.114644, 8.220234, 14.527531], [4.779295, 6.226337, 15.446209], [4.77068, 9.233888, 16.444241], [3.194489, 7.232884, 17.460147], [1.624543, 5.254582, 18.427836], [4.746202, 8.209766, 0.954721], [3.200647, 6.243032, 1.99167], [3.081523, 9.224839, 2.920182], [5.104225, 7.176288, 4.106501], [3.544997, 5.275133, 13.334808], [3.978364, 8.218647, 12.142654], [2.30614, 6.223911, 11.224494], [5.463509, 9.233805, 10.216925], [3.890279, 7.228514, 9.219487], [2.310921, 5.248787, 8.244584], [5.471144, 8.22529, 7.244108], [3.878216, 6.245916, 6.243658], [3.991032, 9.234223, 5.307029], [4.688535, 3.241166, 14.523499], [6.356571, 1.243082, 15.442497], [6.34858, 4.256453, 16.446581], [4.77303, 2.246941, 17.448129], [3.194147, 0.263607, 18.426286], [6.340762, 3.2487, 0.952853], [4.751198, 1.252946, 1.970865], [4.692191, 4.240435, 2.917901], [6.674041, 2.195077, 4.098617], [5.119243, 0.289799, 13.331549], [5.554671, 3.23747, 12.142473], [3.882251, 1.24166, 11.226125], [7.037302, 4.251795, 10.217841], [5.46065, 2.245533, 9.221485], [3.889185, 0.262914, 8.247014], [7.04314, 3.239181, 7.249789], [5.454029, 1.278001, 6.252832], [5.530857, 4.264795, 5.320555], [6.264751, 8.220278, 14.524801], [7.932582, 6.227276, 15.444335], [7.924809, 9.234909, 16.448704], [6.347825, 7.229791, 17.453839], [4.771495, 5.247941, 18.428493], [7.906961, 8.204911, 0.962534], [6.349253, 6.224363, 1.984208], [6.192837, 9.166211, 2.891408], [8.278924, 7.092406, 4.137042], [6.694534, 5.275417, 13.332669], [7.128924, 8.218205, 12.14275], [5.455293, 6.224748, 11.224136], [8.616333, 9.232797, 10.220137], [7.036486, 7.229164, 9.223403], [5.462214, 5.250991, 8.246246], [8.618458, 8.21633, 7.253944], [7.026803, 6.242524, 6.250322], [7.172932, 9.214318, 5.348908], [7.840645, 3.242572, 14.517543], [0.057303, 1.243407, 15.441934], [0.051057, 4.256597, 16.44806], [7.928185, 2.261725, 17.408635], [6.353148, 0.264286, 18.414872], [0.044786, 3.251616, 0.960285], [7.924013, 1.320276, 1.83664], [7.835369, 4.234018, 2.922223], [0.460762, 2.268932, 4.154747], [8.270636, 0.287465, 13.332652], [8.706965, 3.237843, 12.14322], [7.032427, 1.241223, 11.221915], [0.736319, 4.252828, 10.224644], [8.612207, 2.250679, 9.232763], [7.037613, 0.262796, 8.252204], [0.745408, 3.244484, 7.258653], [8.651943, 1.279879, 6.309862], [8.692095, 4.250692, 5.325366], [-0.035203, 8.220801, 14.524362], [1.629714, 6.227479, 15.446097], [1.62176, 9.235093, 16.448745], [0.048769, 7.233407, 17.450081], [7.927182, 5.246954, 18.426169], [1.608567, 8.228663, 0.990709], [0.049491, 6.254819, 1.989298], [-0.086375, 9.236902, 2.968224], [1.966994, 7.179414, 4.109641], [0.394488, 5.274641, 13.335474], [0.828773, 8.21787, 12.144238], [8.607442, 6.224515, 11.225841], [2.314596, 9.232778, 10.224468], [0.738979, 7.225325, 9.224016], [8.61513, 5.248382, 8.248156], [2.320725, 8.22324, 7.244327], [0.729478, 6.237982, 6.241069], [0.865509, 9.219447, 5.33521], [7.733056, 0.393165, 3.67494]]}, "relaxed_by_dft_angstrom": {"symbols": ["Mo", "Mo", "Mo", "Mo", "Mo", "Mo", "Mo", "Mo", "Mo", "Mo", "Mo", "Mo", "Mo", "Mo", "Mo", "Mo", "Mo", "Mo", "Mo", "Mo", "Mo", "Mo", "Mo", "Mo", "Mo", "Mo", "Mo", "Mo", "Mo", "Mo", "Mo", "Mo", "Mo", "Mo", "Mo", "Mo", "Mo", "Mo", "Mo", "Mo", "Mo", "Mo", "Mo", "Mo", "Mo", "Mo", "Mo", "Mo", "Mo", "Mo", "Mo", "Mo", "Mo", "Mo", "Mo", "Mo", "Mo", "Mo", "Mo", "Mo", "Mo", "Mo", "Mo", "Mo", "Mo", "Mo", "Mo", "Mo", "Mo", "Mo", "Mo", "Mo", "Mo", "Mo", "Mo", "Mo", "Mo", "Mo", "Mo", "Mo", "Mo", "Mo", "Mo", "Mo", "Mo", "Mo", "Mo", "Mo", "Mo", "Mo", "Mo", "Mo", "Mo", "Mo", "Mo", "Mo", "Mo", "Mo", "Mo", "Mo", "Mo", "Mo", "Mo", "Mo", "Mo", "Mo", "Mo", "Mo", "O"], "cell": [[9.4533, 0.0, 0.0], [0.0, 9.964653, 0.0], [0.0, 0.0, 18.447028]], "positions": [[1.540622, 3.240023, 14.519952], [3.212815, 1.245482, 15.445851], [3.204654, 4.254157, 16.449968], [1.631373, 2.244053, 17.442835], [0.064313, 0.257653, 18.422086], [3.197957, 3.247958, 0.979011], [1.637842, 1.266342, 1.985273], [1.539232, 4.25024, 2.913477], [3.558016, 2.199432, 4.116226], [1.966905, 0.292347, 13.333498], [2.39344, 3.241515, 12.142232], [0.720199, 1.241123, 11.224702], [3.88243, 4.25281, 10.218896], [2.303805, 2.247269, 9.223284], [0.734147, 0.266161, 8.249656], [3.879743, 3.24481, 7.241191], [2.305826, 1.271466, 6.245513], [2.393922, 4.249454, 5.310307], [3.116125, 8.22749, 14.533619], [4.789851, 6.225335, 15.441231], [4.774502, 9.232176, 16.442443], [3.205216, 7.224933, 17.448722], [1.635282, 5.249149, 18.424802], [4.76104, 8.208642, 0.973777], [3.215169, 6.244602, 1.994603], [3.098671, 9.229567, 2.93079], [5.123219, 7.193976, 4.111006], [3.542284, 5.27622, 13.338621], [3.973576, 8.224289, 12.145316], [2.295819, 6.225532, 11.223521], [5.45756, 9.234635, 10.228266], [3.87907, 7.224828, 9.225902], [2.304085, 5.248278, 8.241863], [5.45545, 8.214998, 7.258754], [3.872159, 6.25363, 6.243231], [3.989483, 9.244586, 5.310877], [4.690232, 3.239136, 14.5219], [6.364402, 1.242874, 15.441985], [6.35353, 4.255705, 16.441588], [4.780829, 2.246579, 17.439849], [3.204309, 0.26171, 18.427484], [6.344568, 3.24851, 0.963502], [4.779813, 1.268081, 1.960656], [4.698801, 4.238668, 2.919536], [6.639402, 2.198517, 4.084133], [5.118114, 0.296143, 13.3326], [5.546181, 3.24296, 12.143853], [3.87014, 1.24607, 11.228221], [7.033013, 4.250591, 10.218492], [5.455124, 2.24438, 9.2302], [3.877338, 0.26426, 8.255205], [7.03333, 3.23496, 7.237994], [5.437363, 1.277955, 6.27347], [5.534449, 4.257507, 5.32524], [6.266742, 8.221746, 14.526574], [7.943107, 6.225783, 15.444405], [7.931529, 9.236121, 16.444523], [6.355115, 7.225052, 17.449466], [4.777673, 5.246929, 18.424457], [7.927963, 8.20996, 0.961443], [6.365564, 6.240141, 1.997438], [6.229577, 9.197914, 2.913659], [8.264265, 7.11614, 4.126436], [6.692652, 5.279003, 13.333081], [7.125591, 8.219399, 12.148148], [5.44425, 6.226238, 11.226576], [8.609549, 9.23247, 10.221113], [7.031236, 7.224866, 9.229135], [5.451874, 5.245245, 8.250989], [8.60908, 8.21941, 7.24714], [7.023901, 6.242288, 6.254395], [7.115313, 9.181913, 5.370972], [7.835991, 3.242316, 14.509661], [0.065488, 1.244418, 15.43792], [0.054387, 4.254335, 16.444276], [7.93507, 2.25716, 17.407316], [6.357065, 0.258449, 18.423558], [0.054849, 3.244485, 0.969853], [7.93928, 1.306905, 1.837909], [7.841061, 4.219981, 2.910466], [0.461655, 2.267062, 4.154461], [8.269507, 0.291933, 13.334078], [8.702111, 3.23965, 12.141574], [7.021223, 1.243234, 11.230682], [0.732183, 4.251994, 10.22091], [8.604994, 2.245206, 9.224525], [7.030799, 0.261106, 8.253578], [0.735142, 3.248069, 7.245675], [8.626572, 1.275468, 6.288767], [8.678491, 4.26296, 5.31196], [-0.035329, 8.223126, 14.526135], [1.640788, 6.226894, 15.443479], [1.628101, 9.232788, 16.446097], [0.057202, 7.225749, 17.446216], [7.931782, 5.243222, 18.424531], [1.628666, 8.213167, 0.99108], [0.06127, 6.248469, 1.979669], [-0.029262, 9.21284, 2.953653], [1.965075, 7.179398, 4.10849], [0.389015, 5.277762, 13.335773], [0.821238, 8.220372, 12.145787], [8.597965, 6.223403, 11.225577], [2.309421, 9.233788, 10.224585], [0.733292, 7.223979, 9.22671], [8.60908, 5.243081, 8.246979], [2.308775, 8.22433, 7.243567], [0.722457, 6.24666, 6.240348], [0.849716, 9.228849, 5.329848], [7.760706, 0.415126, 3.692261]]}}, {"cell": "Σ5(310) tilt boundary with one O", "site": "interstitial, with like sites only 1.94 Å apart, 4 neighbours at 1.95–2.05 Å and the next at 2.82", "energy_from_the_grain_eV": -1.867, "k_mesh": [4, 3, 2], "energy_eV": -537046.7074171188, "stress_GPa": [[2.6102, -0.0069, 0.1624], [-0.0069, 0.5903, 0.3911], [0.1624, 0.3911, -1.1832]], "total_site_moment_bohr_magnetons": 0.0, "start_made_by": "relaxation in the learned potential PET-MAD", "start_angstrom": {"symbols": ["Mo", "Mo", "Mo", "Mo", "Mo", "Mo", "Mo", "Mo", "Mo", "Mo", "Mo", "Mo", "Mo", "Mo", "Mo", "Mo", "Mo", "Mo", "Mo", "Mo", "Mo", "Mo", "Mo", "Mo", "Mo", "Mo", "Mo", "Mo", "Mo", "Mo", "Mo", "Mo", "Mo", "Mo", "Mo", "Mo", "Mo", "Mo", "Mo", "Mo", "Mo", "Mo", "Mo", "Mo", "Mo", "Mo", "Mo", "Mo", "Mo", "Mo", "Mo", "Mo", "Mo", "Mo", "Mo", "Mo", "Mo", "Mo", "Mo", "Mo", "Mo", "Mo", "Mo", "Mo", "Mo", "Mo", "Mo", "Mo", "Mo", "Mo", "Mo", "Mo", "Mo", "Mo", "Mo", "Mo", "Mo", "Mo", "Mo", "Mo", "Mo", "Mo", "Mo", "Mo", "Mo", "Mo", "Mo", "Mo", "Mo", "Mo", "Mo", "Mo", "Mo", "Mo", "Mo", "Mo", "Mo", "Mo", "Mo", "Mo", "Mo", "Mo", "Mo", "Mo", "Mo", "Mo", "Mo", "Mo", "O"], "cell": [[9.4533, 0.0, 0.0], [0.0, 9.964653, 0.0], [0.0, 0.0, 18.447028]], "positions": [[1.589859, 3.26376, 14.535065], [3.251253, 1.272683, 15.437049], [3.251992, 4.291563, 16.449329], [1.686795, 2.29236, 17.440587], [0.116663, 0.319887, 18.424759], [3.268867, 3.292109, 0.96006], [1.715871, 1.343971, 1.934322], [1.655406, 4.349187, 2.845682], [3.545678, 2.234272, 4.09515], [1.970394, 0.285738, 13.33951], [2.3675, 3.205914, 12.136704], [0.687377, 1.206213, 11.227158], [3.840878, 4.210063, 10.223394], [2.252154, 2.192714, 9.204897], [0.669188, 0.199488, 8.267057], [3.825024, 3.190491, 7.24068], [2.214843, 1.198888, 6.200245], [2.318095, 4.224321, 5.319157], [3.163653, 8.246523, 14.54003], [4.824168, 6.258116, 15.442779], [4.829872, 9.268554, 16.457137], [3.264289, 7.272375, 17.451451], [1.68872, 5.312904, 18.40941], [4.839006, 8.272105, 0.988907], [3.279478, 6.303499, 1.971114], [3.211501, 9.273036, 2.889388], [5.12921, 7.210134, 4.12122], [3.546196, 5.26525, 13.337809], [3.945063, 8.193285, 12.146], [2.264649, 6.188401, 11.235042], [5.414878, 9.198184, 10.230895], [3.837337, 7.178923, 9.232582], [2.258133, 5.187736, 8.261064], [5.40256, 8.183212, 7.256978], [3.837285, 6.189018, 6.231639], [3.893847, 9.187069, 5.324599], [4.742224, 3.264486, 14.537947], [6.401209, 1.272054, 15.443153], [6.403014, 4.291161, 16.454758], [4.840455, 2.283802, 17.448942], [3.274502, 0.307203, 18.415758], [6.40448, 3.2916, 0.977608], [4.84871, 1.314668, 1.98878], [4.744951, 4.294101, 2.902188], [6.67907, 2.23379, 4.115861], [5.121129, 0.286453, 13.340488], [5.516474, 3.208066, 12.14164], [3.837394, 1.208184, 11.225034], [6.988178, 4.211323, 10.227441], [5.396635, 2.20176, 9.217664], [3.822095, 0.223907, 8.246207], [6.966291, 3.195665, 7.255065], [5.383302, 1.232753, 6.226689], [5.479707, 4.226743, 5.320546], [6.31546, 8.246998, 14.543519], [7.97379, 6.258538, 15.444327], [7.978644, 9.270222, 16.468904], [6.414463, 7.271372, 17.459675], [4.841589, 5.298237, 18.422041], [8.004938, 8.287657, 1.029061], [6.416709, 6.303953, 1.99731], [6.343513, 9.283397, 2.932919], [8.268696, 7.191884, 4.14181], [6.696985, 5.266774, 13.340254], [7.094051, 8.193431, 12.149016], [5.4138, 6.190201, 11.234546], [8.566495, 9.195603, 10.233755], [6.974543, 7.182505, 9.23625], [5.397994, 5.201752, 8.253419], [8.541377, 8.133514, 7.305732], [6.974843, 6.203454, 6.243716], [7.031994, 9.200739, 5.363137], [7.891015, 3.263969, 14.539502], [0.098742, 1.274621, 15.440901], [0.098825, 4.294886, 16.448848], [7.987036, 2.291818, 17.450493], [6.418454, 0.308219, 18.433197], [0.102564, 3.323881, 0.943294], [7.982817, 1.33189, 1.961634], [7.885609, 4.331361, 2.893946], [0.340785, 2.435415, 3.895766], [8.272603, 0.284464, 13.342822], [8.668479, 3.206302, 12.142432], [6.988127, 1.208843, 11.229552], [0.689956, 4.206629, 10.232105], [8.547791, 2.19752, 9.222598], [6.965756, 0.224773, 8.264132], [0.675952, 3.199677, 7.276702], [8.532758, 1.242434, 6.254674], [8.601905, 4.23096, 5.341042], [0.011452, 8.247752, 14.546754], [1.671688, 6.259357, 15.438249], [1.678313, 9.26996, 16.464291], [0.11036, 7.276054, 17.465268], [7.987235, 5.310161, 18.426741], [1.676133, 8.28146, 1.003475], [0.114336, 6.316096, 1.998598], [0.082753, 9.326514, 2.914185], [1.995546, 7.178006, 4.111125], [0.394423, 5.265084, 13.33943], [0.795537, 8.191113, 12.153261], [8.564124, 6.189397, 11.238739], [2.266616, 9.19398, 10.230039], [0.68105, 7.170855, 9.24536], [8.546453, 5.18908, 8.270799], [2.273867, 8.134182, 7.290957], [0.681272, 6.112654, 6.286067], [0.726535, 8.887117, 5.452364], [0.544816, 0.784317, 4.896954]]}, "relaxed_by_dft_angstrom": {"symbols": ["Mo", "Mo", "Mo", "Mo", "Mo", "Mo", "Mo", "Mo", "Mo", "Mo", "Mo", "Mo", "Mo", "Mo", "Mo", "Mo", "Mo", "Mo", "Mo", "Mo", "Mo", "Mo", "Mo", "Mo", "Mo", "Mo", "Mo", "Mo", "Mo", "Mo", "Mo", "Mo", "Mo", "Mo", "Mo", "Mo", "Mo", "Mo", "Mo", "Mo", "Mo", "Mo", "Mo", "Mo", "Mo", "Mo", "Mo", "Mo", "Mo", "Mo", "Mo", "Mo", "Mo", "Mo", "Mo", "Mo", "Mo", "Mo", "Mo", "Mo", "Mo", "Mo", "Mo", "Mo", "Mo", "Mo", "Mo", "Mo", "Mo", "Mo", "Mo", "Mo", "Mo", "Mo", "Mo", "Mo", "Mo", "Mo", "Mo", "Mo", "Mo", "Mo", "Mo", "Mo", "Mo", "Mo", "Mo", "Mo", "Mo", "Mo", "Mo", "Mo", "Mo", "Mo", "Mo", "Mo", "Mo", "Mo", "Mo", "Mo", "Mo", "Mo", "Mo", "Mo", "Mo", "Mo", "Mo", "Mo", "O"], "cell": [[9.4533, 0.0, 0.0], [0.0, 9.964653, 0.0], [0.0, 0.0, 18.447028]], "positions": [[1.553567, 3.251936, 14.530149], [3.228033, 1.25792, 15.439498], [3.221182, 4.2709, 16.446919], [1.646231, 2.269493, 17.440142], [0.074129, 0.293817, 18.414154], [3.233627, 3.262905, 0.969829], [1.67168, 1.308261, 1.930422], [1.589489, 4.322437, 2.879607], [3.560889, 2.237733, 4.101388], [1.967677, 0.285755, 13.342249], [2.398152, 3.221463, 12.153205], [0.710245, 1.222664, 11.237234], [3.876158, 4.227955, 10.232177], [2.294315, 2.217782, 9.234135], [0.712347, 0.219694, 8.284548], [3.87285, 3.224451, 7.254784], [2.299462, 1.245975, 6.270774], [2.368464, 4.215602, 5.327592], [3.130295, 8.233962, 14.532916], [4.802227, 6.243734, 15.444203], [4.795599, 9.254696, 16.459109], [3.227012, 7.250094, 17.442326], [1.648918, 5.273271, 18.411786], [4.801644, 8.247811, 0.989332], [3.245496, 6.273739, 1.949889], [3.13895, 9.237691, 2.910695], [5.119488, 7.202349, 4.122184], [3.539982, 5.273076, 13.341002], [3.966296, 8.206055, 12.149653], [2.288269, 6.203663, 11.232185], [5.448237, 9.207212, 10.233162], [3.871827, 7.196657, 9.232701], [2.294878, 5.219116, 8.260557], [5.442092, 8.204357, 7.244879], [3.855899, 6.218387, 6.230423], [3.946747, 9.226111, 5.310165], [4.705447, 3.254905, 14.534556], [6.376415, 1.258511, 15.445805], [6.370498, 4.272223, 16.452638], [4.79958, 2.265507, 17.451625], [3.231759, 0.283283, 18.420867], [6.367087, 3.272027, 0.983804], [4.809335, 1.291463, 1.995857], [4.699472, 4.281251, 2.912948], [6.661642, 2.216578, 4.115073], [5.11557, 0.291546, 13.345599], [5.541076, 3.220823, 12.150417], [3.864882, 1.219007, 11.229488], [7.020138, 4.23107, 10.233865], [5.441401, 2.222596, 9.229005], [3.871653, 0.241889, 8.257009], [7.009126, 3.221722, 7.261198], [5.436135, 1.256294, 6.236669], [5.526035, 4.235686, 5.315527], [6.28252, 8.237427, 14.534966], [7.949702, 6.242848, 15.439338], [7.944503, 9.251931, 16.455905], [6.374742, 7.249505, 17.451834], [4.801859, 5.273419, 18.422338], [7.957007, 8.256655, 0.998568], [6.380017, 6.281519, 1.984126], [6.296872, 9.260272, 2.937511], [8.265935, 7.188114, 4.108435], [6.692197, 5.265685, 13.341761], [7.118403, 8.204215, 12.155292], [5.437309, 6.204505, 11.235024], [8.597481, 9.213384, 10.235072], [7.010593, 7.198665, 9.229634], [5.441071, 5.232958, 8.254366], [8.585815, 8.181563, 7.26721], [7.00877, 6.223145, 6.236574], [7.089602, 9.220745, 5.338613], [7.854203, 3.24907, 14.536602], [0.074658, 1.259303, 15.440824], [0.066499, 4.278466, 16.435552], [7.946881, 2.268345, 17.446881], [6.378085, 0.290516, 18.436115], [0.063725, 3.290429, 0.936882], [7.959631, 1.29781, 1.972526], [7.833362, 4.318266, 2.906816], [0.253495, 2.389735, 3.823195], [8.267424, 0.291409, 13.339703], [8.695799, 3.225151, 12.156668], [7.009497, 1.221466, 11.234622], [0.721762, 4.228211, 10.242838], [8.590341, 2.220142, 9.242119], [7.001993, 0.235847, 8.270178], [0.719359, 3.242028, 7.303458], [8.578049, 1.276089, 6.304878], [8.649885, 4.226767, 5.34365], [-0.022503, 8.234273, 14.534123], [1.650183, 6.244343, 15.438821], [1.644166, 9.254189, 16.452368], [0.07213, 7.252312, 17.449915], [7.946533, 5.278394, 18.422546], [1.650721, 8.24674, 0.982579], [0.076799, 6.278152, 1.975283], [0.01664, 9.225154, 2.878565], [1.990043, 7.113085, 4.099951], [0.390536, 5.274772, 13.33898], [0.81793, 8.204646, 12.155703], [8.587163, 6.207326, 11.235313], [2.300776, 9.210473, 10.234148], [0.713572, 7.192361, 9.237287], [8.58529, 5.219253, 8.268876], [2.308168, 8.181605, 7.261664], [0.703956, 6.160461, 6.264844], [0.800078, 8.958511, 5.350987], [0.68824, 0.93393, 5.040354]]}}, {"cell": "clean Σ5(210) tilt boundary", "k_mesh": [4, 5, 2], "energy_eV": -417259.3642981963, "stress_GPa": [[2.1112, -0.0, -0.0], [-0.0, 2.8849, 0.6803], [-0.0, 0.6803, 0.0646]], "total_site_moment_bohr_magnetons": 0.0, "start_made_by": "relaxation in the learned potential PET-OMat", "start_angstrom": {"symbols": ["Mo", "Mo", "Mo", "Mo", "Mo", "Mo", "Mo", "Mo", "Mo", "Mo", "Mo", "Mo", "Mo", "Mo", "Mo", "Mo", "Mo", "Mo", "Mo", "Mo", "Mo", "Mo", "Mo", "Mo", "Mo", "Mo", "Mo", "Mo", "Mo", "Mo", "Mo", "Mo", "Mo", "Mo", "Mo", "Mo", "Mo", "Mo", "Mo", "Mo", "Mo", "Mo", "Mo", "Mo", "Mo", "Mo", "Mo", "Mo", "Mo", "Mo", "Mo", "Mo", "Mo", "Mo", "Mo", "Mo", "Mo", "Mo", "Mo", "Mo", "Mo", "Mo", "Mo", "Mo", "Mo", "Mo", "Mo", "Mo", "Mo", "Mo", "Mo", "Mo", "Mo", "Mo", "Mo", "Mo", "Mo", "Mo", "Mo", "Mo", "Mo", "Mo", "Mo", "Mo"], "cell": [[9.4533, 0.0, 0.0], [0.0, 7.046074, -0.0], [0.0, -3.053299, 20.233088]], "positions": [[2.997783, 3.640136, 15.778866], [1.420515, 1.489416, 16.31053], [2.972782, -0.55738, 17.06934], [1.408091, 4.330616, 17.81642], [2.986838, 2.212335, 18.487894], [1.411616, 0.116367, 19.184777], [2.984653, -1.9943, 19.892651], [1.409103, 5.977842, 0.371061], [2.987166, 3.867176, 1.078935], [1.411288, 1.771207, 1.775817], [2.983641, -0.347074, 2.447291], [1.397232, 4.540922, 3.194372], [2.996065, 2.494126, 3.953182], [1.422233, 0.343406, 4.484846], [1.345103, -1.209489, 15.034734], [1.476311, 3.193314, 13.77445], [9.368434, 0.974636, 13.608447], [1.586668, -1.137845, 12.573951], [9.403434, 3.758377, 11.776877], [1.529087, 1.619054, 11.233586], [9.423526, -0.430827, 10.546249], [1.545776, 4.414369, 9.717463], [9.406837, 2.364488, 9.030125], [1.525684, 0.225165, 8.486834], [0.011118, 5.121387, 7.689761], [1.490684, 3.008906, 6.655264], [9.354061, 0.790228, 6.489261], [2.920653, 5.193031, 5.228978], [6.148883, 3.640136, 15.778866], [4.571615, 1.489416, 16.31053], [6.123882, -0.55738, 17.06934], [4.559191, 4.330616, 17.81642], [6.137938, 2.212335, 18.487894], [4.562716, 0.116367, 19.184777], [6.135753, -1.9943, 19.892651], [4.560203, 5.977842, 0.371061], [6.138266, 3.867176, 1.078935], [4.562388, 1.771207, 1.775817], [6.134741, -0.347074, 2.447291], [4.548332, 4.540922, 3.194372], [6.147165, 2.494126, 3.953182], [4.573333, 0.343406, 4.484846], [4.496203, -1.209489, 15.034734], [4.627411, 3.193314, 13.77445], [3.066234, 0.974636, 13.608447], [4.737768, -1.137845, 12.573951], [3.101234, 3.758377, 11.776877], [4.680187, 1.619054, 11.233586], [3.121326, -0.430827, 10.546249], [4.696876, 4.414369, 9.717463], [3.104637, 2.364488, 9.030125], [4.676784, 0.225165, 8.486834], [3.162218, 5.121387, 7.689761], [4.641784, 3.008906, 6.655264], [3.051861, 0.790228, 6.489261], [6.071753, 5.193031, 5.228978], [9.299983, 3.640136, 15.778866], [7.722715, 1.489416, 16.31053], [9.274982, -0.55738, 17.06934], [7.710291, 4.330616, 17.81642], [9.289038, 2.212335, 18.487894], [7.713816, 0.116367, 19.184777], [9.286853, -1.9943, 19.892651], [7.711303, 5.977842, 0.371061], [9.289366, 3.867176, 1.078935], [7.713488, 1.771207, 1.775817], [9.285841, -0.347074, 2.447291], [7.699432, 4.540922, 3.194372], [9.298265, 2.494126, 3.953182], [7.724433, 0.343406, 4.484846], [7.647303, -1.209489, 15.034734], [7.778511, 3.193314, 13.77445], [6.217334, 0.974636, 13.608447], [7.888868, -1.137845, 12.573951], [6.252334, 3.758377, 11.776877], [7.831287, 1.619054, 11.233586], [6.272426, -0.430827, 10.546249], [7.847976, 4.414369, 9.717463], [6.255737, 2.364488, 9.030125], [7.827884, 0.225165, 8.486834], [6.313318, 5.121387, 7.689761], [7.792884, 3.008906, 6.655264], [6.202961, 0.790228, 6.489261], [9.222853, 5.193031, 5.228978]]}, "relaxed_by_dft_angstrom": {"symbols": ["Mo", "Mo", "Mo", "Mo", "Mo", "Mo", "Mo", "Mo", "Mo", "Mo", "Mo", "Mo", "Mo", "Mo", "Mo", "Mo", "Mo", "Mo", "Mo", "Mo", "Mo", "Mo", "Mo", "Mo", "Mo", "Mo", "Mo", "Mo", "Mo", "Mo", "Mo", "Mo", "Mo", "Mo", "Mo", "Mo", "Mo", "Mo", "Mo", "Mo", "Mo", "Mo", "Mo", "Mo", "Mo", "Mo", "Mo", "Mo", "Mo", "Mo", "Mo", "Mo", "Mo", "Mo", "Mo", "Mo", "Mo", "Mo", "Mo", "Mo", "Mo", "Mo", "Mo", "Mo", "Mo", "Mo", "Mo", "Mo", "Mo", "Mo", "Mo", "Mo", "Mo", "Mo", "Mo", "Mo", "Mo", "Mo", "Mo", "Mo", "Mo", "Mo", "Mo", "Mo"], "cell": [[9.4533, 0.0, 0.0], [0.0, 7.046074, 0.0], [0.0, -3.053299, 20.233088]], "positions": [[2.954539, 3.603822, 15.80185], [1.395892, 1.450351, 16.31299], [2.915157, -0.58458, 17.067866], [1.364966, 4.325785, 17.814678], [2.950247, 2.198098, 18.488725], [1.375812, 0.106427, 19.184645], [2.944017, -1.994581, 19.902513], [1.368467, 5.978123, 0.361198], [2.951362, 3.877115, 1.079066], [1.374697, 1.785444, 1.774987], [2.940516, -0.342243, 2.449033], [1.339607, 4.568123, 3.195846], [2.971442, 2.533191, 3.950722], [1.378989, 0.37972, 4.461862], [1.226199, -1.214053, 15.004457], [1.498674, 3.257589, 13.785637], [9.393061, 1.011698, 13.588055], [1.709827, -1.13447, 12.574357], [9.481789, 3.753177, 11.771745], [1.596245, 1.622353, 11.228971], [9.508416, -0.436899, 10.548384], [1.630666, 4.420441, 9.715327], [9.473995, 2.361189, 9.034741], [1.604039, 0.230365, 8.491966], [0.134277, 5.118012, 7.689355], [1.515311, 2.971844, 6.675657], [9.376424, 0.725953, 6.478075], [2.801749, 5.197595, 5.259254], [6.105639, 3.603822, 15.80185], [4.546992, 1.450351, 16.31299], [6.066257, -0.58458, 17.067866], [4.516066, 4.325785, 17.814678], [6.101347, 2.198098, 18.488725], [4.526912, 0.106427, 19.184645], [6.095117, -1.994581, 19.902513], [4.519567, 5.978123, 0.361198], [6.102462, 3.877115, 1.079066], [4.525797, 1.785444, 1.774987], [6.091616, -0.342243, 2.449033], [4.490707, 4.568123, 3.195846], [6.122542, 2.533191, 3.950722], [4.530089, 0.37972, 4.461862], [4.377299, -1.214053, 15.004457], [4.649774, 3.257589, 13.785637], [3.090861, 1.011698, 13.588055], [4.860927, -1.13447, 12.574357], [3.179589, 3.753177, 11.771745], [4.747345, 1.622353, 11.228971], [3.206216, -0.436899, 10.548384], [4.781766, 4.420441, 9.715327], [3.171795, 2.361189, 9.034741], [4.755139, 0.230365, 8.491966], [3.285377, 5.118012, 7.689355], [4.666411, 2.971844, 6.675657], [3.074224, 0.725953, 6.478075], [5.952849, 5.197595, 5.259254], [9.256739, 3.603822, 15.80185], [7.698092, 1.450351, 16.31299], [9.217357, -0.58458, 17.067866], [7.667166, 4.325785, 17.814678], [9.252447, 2.198098, 18.488725], [7.678012, 0.106427, 19.184645], [9.246217, -1.994581, 19.902513], [7.670667, 5.978123, 0.361198], [9.253562, 3.877115, 1.079066], [7.676897, 1.785444, 1.774987], [9.242716, -0.342243, 2.449033], [7.641807, 4.568123, 3.195846], [9.273642, 2.533191, 3.950722], [7.681189, 0.37972, 4.461862], [7.528399, -1.214053, 15.004457], [7.800874, 3.257589, 13.785637], [6.241961, 1.011698, 13.588055], [8.012027, -1.13447, 12.574357], [6.330689, 3.753177, 11.771745], [7.898445, 1.622353, 11.228971], [6.357316, -0.436899, 10.548384], [7.932866, 4.420441, 9.715327], [6.322895, 2.361189, 9.034741], [7.906239, 0.230365, 8.491966], [6.436477, 5.118012, 7.689355], [7.817511, 2.971844, 6.675657], [6.225324, 0.725953, 6.478075], [9.103949, 5.197595, 5.259254]]}}, {"cell": "Σ5(210) tilt boundary with one O", "site": "interstitial, 5 neighbours at 2.07–2.20 Å and the next at 3.15", "energy_from_the_grain_eV": -2.83, "k_mesh": [4, 5, 2], "energy_eV": -417828.3028770999, "stress_GPa": [[1.3888, -0.0621, -0.2582], [-0.0621, 1.6266, -0.4566], [-0.2582, -0.4566, -2.1878]], "total_site_moment_bohr_magnetons": 0.0, "start_made_by": "relaxation in the learned potential PET-MAD", "start_angstrom": {"symbols": ["Mo", "Mo", "Mo", "Mo", "Mo", "Mo", "Mo", "Mo", "Mo", "Mo", "Mo", "Mo", "Mo", "Mo", "Mo", "Mo", "Mo", "Mo", "Mo", "Mo", "Mo", "Mo", "Mo", "Mo", "Mo", "Mo", "Mo", "Mo", "Mo", "Mo", "Mo", "Mo", "Mo", "Mo", "Mo", "Mo", "Mo", "Mo", "Mo", "Mo", "Mo", "Mo", "Mo", "Mo", "Mo", "Mo", "Mo", "Mo", "Mo", "Mo", "Mo", "Mo", "Mo", "Mo", "Mo", "Mo", "Mo", "Mo", "Mo", "Mo", "Mo", "Mo", "Mo", "Mo", "Mo", "Mo", "Mo", "Mo", "Mo", "Mo", "Mo", "Mo", "Mo", "Mo", "Mo", "Mo", "Mo", "Mo", "Mo", "Mo", "Mo", "Mo", "Mo", "Mo", "O"], "cell": [[9.4533, 0.0, 0.0], [0.0, 7.046074, 0.0], [0.0, -3.053299, 20.233088]], "positions": [[3.02453, 3.78641, 15.820666], [1.434994, 1.585512, 16.458655], [3.009585, -0.491212, 17.160807], [1.430413, 4.43883, 17.859332], [3.003833, 2.307158, 18.518657], [1.432136, 0.19144, 19.245128], [3.004114, -1.916691, 19.943147], [1.423148, 6.057747, 0.389063], [3.006475, 3.950006, 1.10106], [1.425407, 1.849714, 1.799734], [2.993477, -0.283971, 2.459462], [1.395454, 4.617833, 3.195055], [3.002513, 2.569938, 3.972955], [1.413274, 0.412498, 4.459651], [1.399554, -1.082894, 15.031182], [1.476315, 3.099885, 13.840904], [9.187529, 0.846399, 13.357529], [1.53975, -1.318341, 12.453904], [9.399266, 3.67019, 11.772214], [1.511596, 1.528886, 11.179778], [9.404307, -0.548954, 10.49856], [1.529186, 4.323803, 9.685598], [9.390803, 2.275164, 9.033862], [1.519161, 0.139805, 8.458044], [-0.00389, 5.044976, 7.672763], [1.477632, 2.937029, 6.677619], [9.350507, 0.697777, 6.463517], [2.898179, 5.217495, 5.225992], [6.162148, 3.722101, 15.792414], [4.585494, 1.554836, 16.384648], [6.147465, -0.488122, 17.091861], [4.588202, 4.42872, 17.843002], [6.158849, 2.294808, 18.503007], [4.589653, 0.192419, 19.224327], [6.151855, -1.914401, 19.933095], [4.575329, 6.055939, 0.388934], [6.154847, 3.947659, 1.09987], [4.577033, 1.851435, 1.79782], [6.143217, -0.284314, 2.455028], [4.546348, 4.617263, 3.195215], [6.15349, 2.569763, 3.971694], [4.564223, 0.412552, 4.457466], [4.543919, -1.138832, 15.012006], [4.618275, 3.190821, 13.802755], [3.211198, 0.838988, 13.363127], [4.719093, -1.247815, 12.497735], [3.08452, 3.670808, 11.770514], [4.68302, 1.539448, 11.196905], [3.106108, -0.548178, 10.499409], [4.676095, 4.327568, 9.688059], [3.091753, 2.274638, 9.033874], [4.667216, 0.146424, 8.45536], [3.151625, 5.045016, 7.674923], [4.629068, 2.937122, 6.685441], [3.050163, 0.697626, 6.463952], [6.051281, 5.216382, 5.223829], [9.300635, 3.784244, 15.822249], [7.740495, 1.55504, 16.382625], [9.284881, -0.490313, 17.158754], [7.724909, 4.428241, 17.843387], [9.313297, 2.30703, 18.521039], [7.727839, 0.192268, 19.223831], [9.299819, -1.916156, 19.942182], [7.724844, 6.055786, 0.38881], [9.303646, 3.949645, 1.101251], [7.727, 1.851495, 1.797375], [9.293399, -0.283817, 2.458891], [7.697231, 4.617511, 3.194241], [9.304971, 2.569987, 3.972826], [7.715582, 0.413071, 4.456942], [7.698709, -1.139137, 15.00978], [7.790553, 3.200193, 13.802775], [6.209546, 0.934513, 14.076166], [7.808629, -1.248318, 12.486947], [6.240665, 3.666511, 11.766092], [7.794979, 1.539998, 11.196557], [6.252247, -0.533266, 10.481904], [7.834734, 4.326093, 9.685513], [6.240794, 2.275875, 9.02807], [7.823034, 0.146612, 8.455027], [6.300337, 5.044242, 7.668776], [7.78001, 2.937818, 6.684668], [6.200235, 0.694233, 6.46002], [9.200635, 5.217653, 5.224578], [1.465805, 1.005194, 14.496202]]}, "relaxed_by_dft_angstrom": {"symbols": ["Mo", "Mo", "Mo", "Mo", "Mo", "Mo", "Mo", "Mo", "Mo", "Mo", "Mo", "Mo", "Mo", "Mo", "Mo", "Mo", "Mo", "Mo", "Mo", "Mo", "Mo", "Mo", "Mo", "Mo", "Mo", "Mo", "Mo", "Mo", "Mo", "Mo", "Mo", "Mo", "Mo", "Mo", "Mo", "Mo", "Mo", "Mo", "Mo", "Mo", "Mo", "Mo", "Mo", "Mo", "Mo", "Mo", "Mo", "Mo", "Mo", "Mo", "Mo", "Mo", "Mo", "Mo", "Mo", "Mo", "Mo", "Mo", "Mo", "Mo", "Mo", "Mo", "Mo", "Mo", "Mo", "Mo", "Mo", "Mo", "Mo", "Mo", "Mo", "Mo", "Mo", "Mo", "Mo", "Mo", "Mo", "Mo", "Mo", "Mo", "Mo", "Mo", "Mo", "Mo", "O"], "cell": [[9.4533, 0.0, 0.0], [0.0, 7.046074, 0.0], [0.0, -3.053299, 20.233088]], "positions": [[2.979464, 3.841286, 15.799359], [1.39573, 1.666019, 16.459499], [2.980514, -0.427552, 17.138635], [1.382999, 4.489886, 17.839558], [2.95981, 2.36515, 18.516815], [1.382641, 0.252777, 19.232174], [2.960347, -1.853575, 19.92503], [1.377671, 6.119773, 0.376812], [2.964325, 4.003723, 1.099571], [1.385273, 1.914399, 1.798473], [2.952343, -0.230909, 2.447505], [1.337857, 4.686316, 3.183584], [2.98991, 2.631089, 3.984121], [1.393262, 0.475617, 4.438655], [1.36592, -1.095989, 15.0771], [1.475137, 3.020256, 13.842286], [9.20663, 0.773375, 13.381479], [1.663745, -1.41856, 12.489494], [9.463272, 3.572486, 11.781058], [1.569065, 1.451834, 11.172842], [9.491078, -0.615725, 10.508813], [1.602644, 4.259445, 9.703935], [9.463465, 2.2073, 9.016382], [1.594141, 0.070989, 8.456255], [0.102509, 4.976228, 7.680557], [1.508907, 2.886913, 6.69599], [9.39657, 0.642267, 6.455246], [2.78195, 5.230227, 5.272369], [6.116674, 3.791992, 15.751483], [4.539932, 1.639071, 16.379302], [6.109048, -0.423748, 17.085094], [4.547182, 4.475731, 17.832458], [6.111443, 2.36068, 18.501756], [4.540463, 0.2529, 19.220023], [6.110091, -1.858175, 19.91622], [4.52921, 6.119839, 0.382402], [6.114259, 4.004929, 1.091243], [4.537529, 1.915524, 1.794294], [6.102171, -0.231382, 2.442553], [4.489973, 4.68259, 3.192949], [6.141784, 2.625524, 3.979879], [4.544386, 0.47199, 4.437764], [4.473071, -1.118477, 15.050207], [4.589373, 3.126421, 13.804508], [3.22104, 0.737583, 13.377074], [4.876972, -1.344839, 12.540687], [3.143056, 3.570751, 11.76627], [4.747694, 1.453955, 11.204089], [3.187497, -0.616096, 10.517096], [4.7537, 4.259762, 9.704381], [3.162805, 2.202949, 9.019628], [4.739011, 0.076106, 8.450139], [3.245691, 4.976034, 7.685154], [4.661677, 2.88253, 6.709554], [3.09156, 0.641718, 6.457796], [5.954, 5.225547, 5.263946], [9.265171, 3.830892, 15.783178], [7.698858, 1.627609, 16.376148], [9.239547, -0.426679, 17.120392], [7.67612, 4.476474, 17.824194], [9.260824, 2.367871, 18.515357], [7.678871, 0.252233, 19.210312], [9.258395, -1.85219, 19.920496], [7.680705, 6.120286, 0.376117], [9.263807, 4.004766, 1.098923], [7.687029, 1.916354, 1.788447], [9.251974, -0.229128, 2.444021], [7.642248, 4.684059, 3.182882], [9.293492, 2.632002, 3.986039], [7.697734, 0.479431, 4.434469], [7.632185, -1.135723, 15.031885], [7.794323, 3.10368, 13.802356], [6.195277, 0.922276, 14.1046], [7.917266, -1.329556, 12.492839], [6.30334, 3.559283, 11.764312], [7.851576, 1.452043, 11.200116], [6.329941, -0.605591, 10.491012], [7.911389, 4.251046, 9.692062], [6.309541, 2.204875, 9.009669], [7.893172, 0.072688, 8.448399], [6.392983, 4.982078, 7.688426], [7.807903, 2.879852, 6.706213], [6.24178, 0.633386, 6.450023], [9.088276, 5.230552, 5.269236], [1.487997, 1.018034, 14.484914]]}}, {"cell": "Σ5(210) tilt boundary with one O", "site": "interstitial, 5 neighbours at 2.01–2.29 Å and the next at 3.14", "energy_from_the_grain_eV": -2.828, "k_mesh": [4, 5, 2], "energy_eV": -417828.31177222193, "stress_GPa": [[1.0135, 0.0596, -0.4787], [0.0596, 1.3483, 0.6577], [-0.4787, 0.6577, -1.988]], "total_site_moment_bohr_magnetons": 0.0, "start_made_by": "relaxation in the learned potential PET-MAD", "start_angstrom": {"symbols": ["Mo", "Mo", "Mo", "Mo", "Mo", "Mo", "Mo", "Mo", "Mo", "Mo", "Mo", "Mo", "Mo", "Mo", "Mo", "Mo", "Mo", "Mo", "Mo", "Mo", "Mo", "Mo", "Mo", "Mo", "Mo", "Mo", "Mo", "Mo", "Mo", "Mo", "Mo", "Mo", "Mo", "Mo", "Mo", "Mo", "Mo", "Mo", "Mo", "Mo", "Mo", "Mo", "Mo", "Mo", "Mo", "Mo", "Mo", "Mo", "Mo", "Mo", "Mo", "Mo", "Mo", "Mo", "Mo", "Mo", "Mo", "Mo", "Mo", "Mo", "Mo", "Mo", "Mo", "Mo", "Mo", "Mo", "Mo", "Mo", "Mo", "Mo", "Mo", "Mo", "Mo", "Mo", "Mo", "Mo", "Mo", "Mo", "Mo", "Mo", "Mo", "Mo", "Mo", "Mo", "O"], "cell": [[9.4533, 0.0, 0.0], [0.0, 7.046074, 0.0], [0.0, -3.053299, 20.233088]], "positions": [[3.017306, 3.531815, 15.830758], [1.445588, 1.34353, 16.245571], [3.012694, -0.726043, 17.175742], [1.432688, 4.175747, 17.886721], [3.006884, 2.076178, 18.48326], [1.435392, -0.000676, 19.205844], [3.007396, -2.119897, 19.943886], [1.426362, 5.857168, 0.384562], [3.006776, 3.775614, 1.09153], [1.42619, 1.669806, 1.785457], [2.997419, -0.463256, 2.470348], [1.405157, 4.46074, 3.220161], [3.001902, 2.428903, 3.920583], [1.416923, 0.268115, 4.489221], [1.394446, -1.401241, 15.226492], [1.478993, 3.404435, 13.754485], [9.220111, 1.153822, 13.450327], [1.528342, -0.986317, 12.516302], [9.385874, 3.931154, 11.77139], [1.508937, 1.807761, 11.172696], [9.40749, -0.295453, 10.533217], [1.527568, 4.580294, 9.71568], [9.38257, 2.503487, 9.01353], [1.509702, 0.37994, 8.486667], [-0.017493, 5.258321, 7.733009], [1.447746, 3.024739, 6.291542], [9.334755, 0.791205, 6.471573], [2.929687, 5.121009, 5.309776], [6.16431, 3.541124, 15.838314], [4.600789, 1.365908, 16.287931], [6.147505, -0.689079, 17.159162], [4.588203, 4.210149, 17.849822], [6.163299, 2.089371, 18.506346], [4.594165, 0.004576, 19.218087], [6.156798, -2.109638, 19.941095], [4.578881, 5.866614, 0.379277], [6.157706, 3.775219, 1.097025], [4.582889, 1.670238, 1.789642], [6.148841, -0.452101, 2.458331], [4.562158, 4.462107, 3.213832], [6.157437, 2.4353, 3.929622], [4.567943, 0.268152, 4.485736], [4.597446, -1.206922, 15.069186], [4.633934, 3.364397, 13.793248], [3.200024, 1.166639, 13.438977], [4.693273, -0.973004, 12.584787], [3.081534, 3.939298, 11.773991], [4.665675, 1.798915, 11.176635], [3.086472, -0.284751, 10.533837], [4.670804, 4.580466, 9.728983], [3.079781, 2.509751, 9.004935], [4.664083, 0.382143, 8.482047], [3.14593, 5.252802, 7.765358], [4.618515, 3.024168, 6.279869], [3.043359, 0.768329, 6.469476], [6.070663, 5.139705, 5.268026], [9.309133, 3.529216, 15.832955], [7.73781, 1.364526, 16.287609], [9.278472, -0.722434, 17.166116], [7.73013, 4.210052, 17.849205], [9.319802, 2.076742, 18.484156], [7.731793, 0.006264, 19.216258], [9.302248, -2.115734, 19.941158], [7.729779, 5.865863, 0.381857], [9.309302, 3.775564, 1.091003], [7.73034, 1.674288, 1.787093], [9.302469, -0.451874, 2.460698], [7.71238, 4.464726, 3.213169], [9.302788, 2.436473, 3.925592], [7.719914, 0.272196, 4.482019], [7.624884, -1.212948, 15.060382], [7.777653, 3.356435, 13.791882], [6.206556, 1.10855, 13.522212], [7.812625, -0.976966, 12.579844], [6.23446, 3.9117, 11.765085], [7.800452, 1.790596, 11.182656], [6.244789, -0.278527, 10.530402], [7.827594, 4.56968, 9.715653], [6.228417, 2.502898, 9.00488], [7.812246, 0.361726, 8.49165], [6.292132, 5.24732, 7.732081], [7.762957, 3.101008, 6.771668], [6.198229, 0.774448, 6.470725], [9.237221, 5.141223, 5.272294], [1.484041, 0.353093, 14.302901]]}, "relaxed_by_dft_angstrom": {"symbols": ["Mo", "Mo", "Mo", "Mo", "Mo", "Mo", "Mo", "Mo", "Mo", "Mo", "Mo", "Mo", "Mo", "Mo", "Mo", "Mo", "Mo", "Mo", "Mo", "Mo", "Mo", "Mo", "Mo", "Mo", "Mo", "Mo", "Mo", "Mo", "Mo", "Mo", "Mo", "Mo", "Mo", "Mo", "Mo", "Mo", "Mo", "Mo", "Mo", "Mo", "Mo", "Mo", "Mo", "Mo", "Mo", "Mo", "Mo", "Mo", "Mo", "Mo", "Mo", "Mo", "Mo", "Mo", "Mo", "Mo", "Mo", "Mo", "Mo", "Mo", "Mo", "Mo", "Mo", "Mo", "Mo", "Mo", "Mo", "Mo", "Mo", "Mo", "Mo", "Mo", "Mo", "Mo", "Mo", "Mo", "Mo", "Mo", "Mo", "Mo", "Mo", "Mo", "Mo", "Mo", "O"], "cell": [[9.4533, 0.0, 0.0], [0.0, 7.046074, 0.0], [0.0, -3.053299, 20.233088]], "positions": [[2.997772, 3.474197, 15.840692], [1.434886, 1.34949, 16.327196], [2.963994, -0.747745, 17.176391], [1.39598, 4.167831, 17.883444], [2.964784, 2.03925, 18.504235], [1.391684, -0.04026, 19.220114], [2.95808, -2.163573, 19.940651], [1.383101, 5.820247, 0.399338], [2.954193, 3.725577, 1.105373], [1.3767, 1.621549, 1.797977], [2.941743, -0.489864, 2.48892], [1.357331, 4.413081, 3.22341], [2.951633, 2.359535, 3.936329], [1.360582, 0.201956, 4.523302], [1.377398, -1.415666, 15.202383], [1.524307, 3.456739, 13.768402], [9.277311, 1.170581, 13.440878], [1.602547, -0.944877, 12.507577], [9.445028, 3.975112, 11.77934], [1.577582, 1.886687, 11.17665], [9.47429, -0.230777, 10.538614], [1.616038, 4.648099, 9.705622], [9.43955, 2.588224, 8.996774], [1.57385, 0.475938, 8.50933], [0.179404, 5.328656, 7.664343], [1.442784, 3.009058, 6.247215], [9.307835, 0.818356, 6.487976], [2.846868, 5.101096, 5.275684], [6.145301, 3.476876, 15.858575], [4.593058, 1.312724, 16.293981], [6.106943, -0.735009, 17.166701], [4.548559, 4.176141, 17.858637], [6.122187, 2.049325, 18.519707], [4.551128, -0.036875, 19.216925], [6.111576, -2.151917, 19.944049], [4.535405, 5.825402, 0.396394], [6.107549, 3.72697, 1.101654], [4.527719, 1.624829, 1.796547], [6.094992, -0.489525, 2.472041], [4.506332, 4.411155, 3.221331], [6.101087, 2.371011, 3.930726], [4.519766, 0.205205, 4.515745], [4.525172, -1.208212, 15.053072], [4.675025, 3.397905, 13.808415], [3.228895, 1.204996, 13.413236], [4.788021, -0.919081, 12.595092], [3.145556, 3.998655, 11.782745], [4.741374, 1.867186, 11.182414], [3.166125, -0.21328, 10.539853], [4.771646, 4.648391, 9.733287], [3.137267, 2.603566, 8.990895], [4.731271, 0.461469, 8.491783], [3.298814, 5.301113, 7.692752], [4.630302, 3.020678, 6.247909], [3.026013, 0.775459, 6.485689], [5.997328, 5.122119, 5.24409], [9.297186, 3.48806, 15.828435], [7.726509, 1.312422, 16.284784], [9.242089, -0.746098, 17.140803], [7.700321, 4.178838, 17.848821], [9.280068, 2.043315, 18.494638], [7.691554, -0.034359, 19.209752], [9.257959, -2.155325, 19.932365], [7.685098, 5.823459, 0.390859], [9.257858, 3.729201, 1.096837], [7.680751, 1.629058, 1.794056], [9.24602, -0.48497, 2.476166], [7.659136, 4.412073, 3.221728], [9.25392, 2.365139, 3.931671], [7.664177, 0.21592, 4.501093], [7.484841, -1.224778, 15.016199], [7.815717, 3.371065, 13.795678], [6.249704, 1.136318, 13.515017], [7.902799, -0.922586, 12.552558], [6.301492, 3.9672, 11.783818], [7.864915, 1.857959, 11.175896], [6.317379, -0.227887, 10.533624], [7.923652, 4.634495, 9.699178], [6.281878, 2.585009, 9.005455], [7.872694, 0.431082, 8.505092], [6.416155, 5.313745, 7.708075], [7.785308, 3.156899, 6.758639], [6.191962, 0.841067, 6.481047], [9.13641, 5.111442, 5.249623], [1.521219, 0.353341, 14.262799]]}}, {"cell": "Σ5(210) tilt boundary with one O", "site": "interstitial, 5 neighbours at 2.13–2.23 Å and the next at 2.68", "energy_from_the_grain_eV": -2.827, "k_mesh": [4, 5, 2], "energy_eV": -417828.3351710938, "stress_GPa": [[1.4652, 0.1848, 0.4456], [0.1848, 1.9452, 0.4654], [0.4456, 0.4654, -1.4677]], "total_site_moment_bohr_magnetons": 0.0, "start_made_by": "relaxation in the learned potential PET-MAD", "start_angstrom": {"symbols": ["Mo", "Mo", "Mo", "Mo", "Mo", "Mo", "Mo", "Mo", "Mo", "Mo", "Mo", "Mo", "Mo", "Mo", "Mo", "Mo", "Mo", "Mo", "Mo", "Mo", "Mo", "Mo", "Mo", "Mo", "Mo", "Mo", "Mo", "Mo", "Mo", "Mo", "Mo", "Mo", "Mo", "Mo", "Mo", "Mo", "Mo", "Mo", "Mo", "Mo", "Mo", "Mo", "Mo", "Mo", "Mo", "Mo", "Mo", "Mo", "Mo", "Mo", "Mo", "Mo", "Mo", "Mo", "Mo", "Mo", "Mo", "Mo", "Mo", "Mo", "Mo", "Mo", "Mo", "Mo", "Mo", "Mo", "Mo", "Mo", "Mo", "Mo", "Mo", "Mo", "Mo", "Mo", "Mo", "Mo", "Mo", "Mo", "Mo", "Mo", "Mo", "Mo", "Mo", "Mo", "O"], "cell": [[9.4533, 0.0, 0.0], [0.0, 7.046074, 0.0], [0.0, -3.053299, 20.233088]], "positions": [[2.999208, 3.599457, 15.819274], [1.438005, 1.477945, 16.334994], [2.985063, -0.602003, 17.105718], [1.421787, 4.309912, 17.866231], [2.99028, 2.177364, 18.503812], [1.421944, 0.081892, 19.246288], [2.988587, -2.013491, 19.932662], [1.407954, 5.95394, 0.391248], [2.989709, 3.86184, 1.109298], [1.406586, 1.766221, 1.804021], [2.971088, -0.359907, 2.467536], [1.37084, 4.548298, 3.225287], [2.985884, 2.516471, 3.965771], [1.392375, 0.36284, 4.481353], [1.350034, -1.160994, 15.030643], [1.489944, 3.320507, 13.784998], [9.374379, 1.064762, 13.4066], [1.597542, -1.118786, 12.530923], [9.417268, 3.804786, 11.756083], [1.540583, 1.665409, 11.211389], [9.437418, -0.41087, 10.515683], [1.568544, 4.44737, 9.697235], [9.416727, 2.390813, 9.021915], [1.549248, 0.257441, 8.48828], [0.065092, 5.14428, 7.690734], [1.484732, 2.988646, 6.647788], [9.351041, 0.740897, 6.482379], [2.849841, 5.20163, 5.258179], [6.161017, 3.615418, 15.812859], [4.585938, 1.441256, 16.325928], [6.120462, -0.594725, 17.089366], [4.568677, 4.305488, 17.841677], [6.148011, 2.179686, 18.499443], [4.568816, 0.095158, 19.212608], [6.130103, -2.012154, 19.928669], [4.555823, 5.957614, 0.391096], [6.13121, 3.862074, 1.107449], [4.556138, 1.769403, 1.800453], [6.118469, -0.359601, 2.466095], [4.520448, 4.549179, 3.224001], [6.135852, 2.516277, 3.965104], [4.543241, 0.364069, 4.479172], [4.489056, -1.213288, 15.03165], [4.640964, 3.260107, 13.785583], [3.082194, 1.033643, 13.531633], [4.735618, -1.101787, 12.563954], [3.1195, 3.788562, 11.766655], [4.690362, 1.656702, 11.210771], [3.139994, -0.408693, 10.5306], [4.714719, 4.445571, 9.695312], [3.114334, 2.387976, 9.023712], [4.697528, 0.256666, 8.484454], [3.21407, 5.144048, 7.691462], [4.635061, 2.988868, 6.649004], [3.050206, 0.74215, 6.481595], [6.000929, 5.201694, 5.255783], [9.30795, 3.684774, 15.815385], [7.728237, 1.478614, 16.331541], [9.278479, -0.671804, 17.309295], [7.711913, 4.312378, 17.86308], [9.295007, 2.196311, 18.513341], [7.710223, 0.082888, 19.245039], [9.284609, -2.040296, 19.986937], [7.702376, 5.954589, 0.390406], [9.286682, 3.863367, 1.106874], [7.705513, 1.766388, 1.80339], [9.271285, -0.366201, 2.478902], [7.670486, 4.548384, 3.224366], [9.287605, 2.516076, 3.966404], [7.693994, 0.362899, 4.480766], [7.706001, -1.152352, 15.01394], [7.787507, 3.320107, 13.784725], [6.20673, 1.03241, 13.529153], [7.841477, -1.127411, 12.503327], [6.260777, 3.78304, 11.761982], [7.84103, 1.664639, 11.211402], [6.277917, -0.411483, 10.525647], [7.863646, 4.444224, 9.690236], [6.265046, 2.387465, 9.020652], [7.848169, 0.257059, 8.487269], [6.362878, 5.144201, 7.68815], [7.785728, 2.987694, 6.64235], [6.1987, 0.741862, 6.480547], [9.15033, 5.199538, 5.261348], [9.306997, 0.246898, 15.363831]]}, "relaxed_by_dft_angstrom": {"symbols": ["Mo", "Mo", "Mo", "Mo", "Mo", "Mo", "Mo", "Mo", "Mo", "Mo", "Mo", "Mo", "Mo", "Mo", "Mo", "Mo", "Mo", "Mo", "Mo", "Mo", "Mo", "Mo", "Mo", "Mo", "Mo", "Mo", "Mo", "Mo", "Mo", "Mo", "Mo", "Mo", "Mo", "Mo", "Mo", "Mo", "Mo", "Mo", "Mo", "Mo", "Mo", "Mo", "Mo", "Mo", "Mo", "Mo", "Mo", "Mo", "Mo", "Mo", "Mo", "Mo", "Mo", "Mo", "Mo", "Mo", "Mo", "Mo", "Mo", "Mo", "Mo", "Mo", "Mo", "Mo", "Mo", "Mo", "Mo", "Mo", "Mo", "Mo", "Mo", "Mo", "Mo", "Mo", "Mo", "Mo", "Mo", "Mo", "Mo", "Mo", "Mo", "Mo", "Mo", "Mo", "O"], "cell": [[9.4533, 0.0, 0.0], [0.0, 7.046074, 0.0], [0.0, -3.053299, 20.233088]], "positions": [[2.965318, 3.472717, 15.89842], [1.458794, 1.372405, 16.351757], [2.842544, -0.74096, 17.1694], [1.34041, 4.186398, 17.892599], [2.914131, 2.035851, 18.537367], [1.333418, -0.03889, 19.221234], [2.904518, -2.161858, 19.960608], [1.344276, 5.812989, 0.420319], [2.91984, 3.718372, 1.130905], [1.346284, 1.622055, 1.807287], [2.918772, -0.493246, 2.501606], [1.342138, 4.406345, 3.247452], [2.936146, 2.353504, 3.96256], [1.362494, 0.202672, 4.53276], [1.149408, -1.276318, 15.033458], [1.611213, 3.432817, 13.826686], [9.473439, 1.192812, 13.530512], [1.801191, -0.878954, 12.593538], [9.566095, 4.046287, 11.810829], [1.686313, 1.916526, 11.233131], [9.586355, -0.164075, 10.565142], [1.742439, 4.708759, 9.746879], [9.537033, 2.673797, 9.009098], [1.65649, 0.536919, 8.559949], [0.278855, 5.354783, 7.691399], [1.49789, 3.007828, 6.300403], [9.355641, 0.785212, 6.519678], [2.841709, 5.103457, 5.296374], [6.105596, 3.460016, 15.91524], [4.569308, 1.30867, 16.304729], [5.971506, -0.746661, 17.139785], [4.481373, 4.182954, 17.890979], [6.063867, 2.029181, 18.53163], [4.494137, -0.037662, 19.232705], [6.058524, -2.160664, 19.95152], [4.495394, 5.816092, 0.418441], [6.06885, 3.716201, 1.122833], [4.49925, 1.619948, 1.813604], [6.071471, -0.497092, 2.49413], [4.494379, 4.40576, 3.247661], [6.088436, 2.353235, 3.953179], [4.515624, 0.20125, 4.534147], [4.063765, -1.212024, 14.939682], [4.77718, 3.422144, 13.82652], [3.161229, 1.22427, 13.481044], [4.925127, -0.864078, 12.585353], [3.268344, 4.041426, 11.814563], [4.832021, 1.925448, 11.223877], [3.285778, -0.17029, 10.54772], [4.892048, 4.711225, 9.758407], [3.232314, 2.673954, 9.006214], [4.804697, 0.53357, 8.543858], [3.426287, 5.340303, 7.690975], [4.650583, 3.007441, 6.287838], [3.056295, 0.774876, 6.522908], [5.99039, 5.106435, 5.297151], [9.270698, 3.475526, 15.910609], [7.730192, 1.29161, 16.238459], [9.148782, -0.777789, 17.158918], [7.643173, 4.183962, 17.868772], [9.212237, 2.025773, 18.520536], [7.643115, -0.037681, 19.208184], [9.206073, -2.16238, 19.956849], [7.646074, 5.813462, 0.407711], [9.214649, 3.715871, 1.118622], [7.649629, 1.619581, 1.808463], [9.219416, -0.498276, 2.497186], [7.644935, 4.406081, 3.249667], [9.238483, 2.353345, 3.955129], [7.666375, 0.202026, 4.532079], [6.929782, -1.384668, 14.770622], [7.947737, 3.3684, 13.802478], [6.291673, 1.25778, 13.431056], [8.042028, -0.883821, 12.523285], [6.419334, 4.052755, 11.815845], [7.987556, 1.925521, 11.21864], [6.439398, -0.166628, 10.558032], [8.044881, 4.710608, 9.732528], [6.378152, 2.673024, 9.006621], [7.960224, 0.542878, 8.552021], [6.563095, 5.357881, 7.695439], [7.799549, 3.012658, 6.285535], [6.210598, 0.79912, 6.515819], [9.150922, 5.105211, 5.29622], [8.712049, -0.241673, 15.039323]]}}], "run_times": ["r²SCAN equation of state in the DFT code (1 atoms): 13 s on 16 vCPUs (Intel Xeon).", "vibrations with the learned potential PET-OMat (128 atoms): 84 s on 16 vCPUs (AMD EPYC).", "search for sites, and vibrations, with the learned potential PET-MAD, 4 runs (84 to 128 atoms): 371 to 603 s each on 16 vCPUs (AMD EPYC).", "r²SCAN relaxation, 12 runs (84 to 129 atoms): 26 to 2,741 s each on 16 vCPUs (AMD EPYC, Intel Xeon).", "search for the boundary's structure with the learned potential PET-OMat, 3 runs (84 to 108 atoms): 34 to 50 s each on 16 vCPUs (AMD EPYC).", "r²SCAN relaxation, 4 runs (96 to 97 atoms): 144 to 847 s each on 60 vCPUs (AMD EPYC)."]}